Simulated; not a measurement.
{"material": "Br in Ti at 750 K", "family": "solutes at the grain boundaries of liners, plugs and other chip metals", "design": {"metal": "Ti", "solute": "Br", "kelvin": 750}, "subject": "A solute's segregation to high-angle grain boundaries of a metal", "method": "The DFT code: r²SCAN with PAW at 420 eV and Gaussian smearing of 0.2 eV, extrapolated to none, with spin where the host is Co, and a starting spin on solutes that may keep one. One solute lies in a crystal of 96 to 128 atoms, or at one of three high-angle boundaries in a periodic bicrystal of 80 to 112. The learned potential PET-OMat (or PET-MAD, for Ti, and for O and F in Co, Mo and W) picks up to four sites at each, and DFT relaxes them. The boundaries' widths, the harmonic vibrations and the thermal expansion come from such a potential. White and Coghlan's isotherm combines the sites. Each energy is corrected, from DFT's stress, for the strain that the cell would release if the grain could swell or the boundary widen. The boundary's stiffness is the potential's.", "check_against_measurements": {"summary": "No usable free energy of one solute was found measured in any of these metals, so the checks are on others. On fourteen pairs in Cu, Ni, Al, Pt and Nb, the change between two solutes was 0.28 eV off, against 0.46 for predicting no change, and on ten in Fe it was 0.55 against 0.35, mostly since P and S were 1.1 and 0.7 eV too strong, with nearly every large change in the right direction. The measured values were about 0.6 of ours, so the error grows with the strength. Four pairs in hcp metals were checked, which is too few for a verdict. Ca and Y in Mg (−0.37 and −0.25 eV) were near the −0.32 and −0.27 that we derived from single boundaries' profiles (Mouhib 2024, whose own value from the peak is about −0.16, and Robson 2016). Co and Cr in Zr were too strong by 1.2 and 0.5 eV, against tracer diffusion's −0.07 and 0 (Corvalán Moya 2007), and the cause is unchecked. In an as-grown Ru film, which needn't be at equilibrium, one impurity that segregates in our calculation wasn't enriched at the boundaries (Wang and co-workers). Nothing checks the deepest site or the added volume, and the clean boundaries' energies, which the reports print, failed a check against hot metals, by threefold in W and Mo.", "properties": {"free energy of segregation to the boundaries": {"bar": "unchecked", "least_change_taken_as_resolved": "0.7 eV"}}, "failed": {"a clean boundary's energy": "an error in a change of 0.60 in the logarithm, against a bar of 0.30 and 0.50 for predicting no change"}}, "limits": "Three ordered boundaries stand for a polycrystal's. The sites fill independently, so solutes neither attract nor repel one another, beyond their own images 5 to 10 Å away. Whether the solute would dissolve or precipitate isn't tested. A site is set aside if the boundary rebuilds around it and stays so without the solute. In the small cell one grain can slide about 1 Å towards a solute. Such sites are kept, and their number is rough. A solute with no preference comes out near −0.05 eV, since the sites that are counted can make several monolayers. The boundaries in Ti, hcp Co and Au include twins or other boundaries of low energy, since some that are more general rebuild in the potential. r²SCAN in the DFT code gives hcp Co a fault of −75 mJ/m², against a measured 27 (Korner 1983), and magnetises Pd, which is held nonmagnetic here. The causes are unchecked. A solute with spin starts from one state in each cell, and no lower one is sought. In test cells of non-magnetic metals, of which only Cu's had a grain boundary, other starts lowered none by more than 0.13 eV, except Co in Au (0.7 eV). At the twist boundaries of Ti and hcp Co, the k-mesh lacks some of the cell's symmetry along its long axis, which the DFT code may warn of. The effect wasn't measured.", "values": [{"property": "volume that one dissolved atom adds", "value": 1.038, "unit": "Å³"}, {"property": "free energy of segregation to the boundaries", "value": -0.85, "unit": "eV"}, {"property": "segregation energy at the deepest site that was calculated", "value": -0.969, "unit": "eV"}], "free_energy_of_segregation_eV_by_kelvin": {"400": -0.896, "500": -0.881, "600": -0.868, "700": -0.855, "800": -0.844, "900": -0.835}, "report": "Ti is hcp here, with a = 2.935 Å, c = 4.637 Å and a bulk modulus of 118 GPa.\nIn the grain, Br (in place of one Ti, 12 neighbours at 2.92–2.98 Å and the next at 4.15) changes the volume by +1.04 Å³, or +6% of one Ti atom's. The learned potential PET-MAD relaxed that cell, and r²SCAN relaxed it further.\nThe energy to move one Br from the grain to each site, without vibrations, so that a negative one attracts it. The learned potential PET-MAD picked and first relaxed these sites, and r²SCAN in the DFT code relaxed them further wherever its forces asked for that. A site's number names a place in that clean boundary, and is the same for every solute in this metal. Its count can take in other sites that are nearly alike.\n  Σ13(31-40) tilt, clean 0.84 J/m² at 0 K:\n    -0.96 eV, counted as 4.1 sites/nm² (in place of one Ti, 0.5 Å from site 7, 9 neighbours at 2.52–3.03 Å and the next at 3.41)\n    -0.85 eV, counted as 2.0 sites/nm² (in place of one Ti, 0.6 Å from site 4, 8 neighbours at 2.49–2.94 Å and the next at 3.50)\n    -0.77 eV, counted as 2.0 sites/nm² (interstitial, 8 neighbours at 2.45–2.69 Å and the next at 3.51)\n    -0.71 eV, counted as 2.0 sites/nm² (in place of one Ti, 0.6 Å from site 3, 9 neighbours at 2.50–2.92 Å and the next at 3.35)\n  (10-11) twin, clean 0.12 J/m² at 0 K:\n    -0.76 eV, counted as 6.4 sites/nm² (in place of one Ti, 0.5 Å from site 3, with like sites only 2.87 Å apart, 9 neighbours at 2.58–2.93 Å and the next at 3.35)\n    -0.73 eV, counted as 6.4 sites/nm² (in place of one Ti, 0.5 Å from site 4, with like sites only 2.94 Å apart, 9 neighbours at 2.58–2.90 Å and the next at 3.35)\n    -0.58 eV, counted as 6.4 sites/nm² (in place of one Ti, 0.2 Å from site 2, with like sites only 2.94 Å apart, 11 neighbours at 2.73–3.08 Å and the next at 3.94), with an unstable mode in the potential\n  Σ7(0001) twist, clean 0.39 J/m² at 0 K:\n    -0.97 eV, counted as 7.7 sites/nm² (in place of one Ti, with the grains slid, 9 neighbours at 2.56–3.34 Å and the next at 3.75)\n    -0.97 eV, counted as 3.8 sites/nm² (in place of one Ti, with the grains slid, 9 neighbours at 2.57–3.26 Å and the next at 3.71)\n    -0.90 eV, counted as 3.8 sites/nm² (in place of one Ti, with the grains slid, 7 neighbours at 2.54–2.87 Å and the next at 3.23)\nTo the three boundaries together, at 750 K and a quarter of a monolayer, the free energy of segregation is -0.85 eV. It would be -0.89 without the vibrations and thermal expansion, which are the learned potential's, on the structures that it relaxed.", "cells": [{"cell": "clean grain", "k_mesh": [5, 5, 4], "energy_eV": -240419.26746947475, "stress_GPa": [[-0.0823, -0.0, 0.0], [-0.0, -0.0823, 0.0], [0.0, 0.0, -0.0944]], "total_site_moment_bohr_magnetons": 0.0, "start_made_by": "the ideal lattice", "start_angstrom": {"symbols": ["Ti", "Ti", "Ti", "Ti", "Ti", "Ti", "Ti", "Ti", "Ti", "Ti", "Ti", "Ti", "Ti", "Ti", "Ti", "Ti", "Ti", "Ti", "Ti", "Ti", "Ti", "Ti", "Ti", "Ti", "Ti", "Ti", "Ti", "Ti", "Ti", "Ti", "Ti", "Ti", "Ti", "Ti", "Ti", "Ti", "Ti", "Ti", "Ti", "Ti", "Ti", "Ti", "Ti", "Ti", "Ti", "Ti", "Ti", "Ti", "Ti", "Ti", "Ti", "Ti", "Ti", "Ti", "Ti", "Ti", "Ti", "Ti", "Ti", "Ti", "Ti", "Ti", "Ti", "Ti", "Ti", "Ti", "Ti", "Ti", "Ti", "Ti", "Ti", "Ti", "Ti", "Ti", "Ti", "Ti", "Ti", "Ti", "Ti", "Ti", "Ti", "Ti", "Ti", "Ti", "Ti", "Ti", "Ti", "Ti", "Ti", "Ti", "Ti", "Ti", "Ti", "Ti", "Ti", "Ti"], "cell": [[11.7404, 0.0, 0.0], [-5.8702, 10.167485, 0.0], [0.0, 0.0, 13.9107]], "positions": [[0.0, 0.0, 0.0], [0.0, 1.694581, 2.31845], [0.0, 0.0, 4.6369], [0.0, 1.694581, 6.95535], [0.0, 0.0, 9.2738], [0.0, 1.694581, 11.59225], [-1.46755, 2.541871, 0.0], [-1.46755, 4.236452, 2.31845], [-1.46755, 2.541871, 4.6369], [-1.46755, 4.236452, 6.95535], [-1.46755, 2.541871, 9.2738], [-1.46755, 4.236452, 11.59225], [-2.9351, 5.083742, 0.0], [-2.9351, 6.778323, 2.31845], [-2.9351, 5.083742, 4.6369], [-2.9351, 6.778323, 6.95535], [-2.9351, 5.083742, 9.2738], [-2.9351, 6.778323, 11.59225], [-4.40265, 7.625613, 0.0], [-4.40265, 9.320194, 2.31845], [-4.40265, 7.625613, 4.6369], [-4.40265, 9.320194, 6.95535], [-4.40265, 7.625613, 9.2738], [-4.40265, 9.320194, 11.59225], [2.9351, 0.0, 0.0], [2.9351, 1.694581, 2.31845], [2.9351, 0.0, 4.6369], [2.9351, 1.694581, 6.95535], [2.9351, 0.0, 9.2738], [2.9351, 1.694581, 11.59225], [1.46755, 2.541871, 0.0], [1.46755, 4.236452, 2.31845], [1.46755, 2.541871, 4.6369], [1.46755, 4.236452, 6.95535], [1.46755, 2.541871, 9.2738], [1.46755, 4.236452, 11.59225], [0.0, 5.083742, 0.0], [0.0, 6.778323, 2.31845], [0.0, 5.083742, 4.6369], [0.0, 6.778323, 6.95535], [0.0, 5.083742, 9.2738], [0.0, 6.778323, 11.59225], [-1.46755, 7.625613, 0.0], [-1.46755, 9.320194, 2.31845], [-1.46755, 7.625613, 4.6369], [-1.46755, 9.320194, 6.95535], [-1.46755, 7.625613, 9.2738], [-1.46755, 9.320194, 11.59225], [5.8702, 0.0, 0.0], [5.8702, 1.694581, 2.31845], [5.8702, 0.0, 4.6369], [5.8702, 1.694581, 6.95535], [5.8702, 0.0, 9.2738], [5.8702, 1.694581, 11.59225], [4.40265, 2.541871, 0.0], [4.40265, 4.236452, 2.31845], [4.40265, 2.541871, 4.6369], [4.40265, 4.236452, 6.95535], [4.40265, 2.541871, 9.2738], [4.40265, 4.236452, 11.59225], [2.9351, 5.083742, 0.0], [2.9351, 6.778323, 2.31845], [2.9351, 5.083742, 4.6369], [2.9351, 6.778323, 6.95535], [2.9351, 5.083742, 9.2738], [2.9351, 6.778323, 11.59225], [1.46755, 7.625613, 0.0], [1.46755, 9.320194, 2.31845], [1.46755, 7.625613, 4.6369], [1.46755, 9.320194, 6.95535], [1.46755, 7.625613, 9.2738], [1.46755, 9.320194, 11.59225], [8.8053, 0.0, 0.0], [8.8053, 1.694581, 2.31845], [8.8053, 0.0, 4.6369], [8.8053, 1.694581, 6.95535], [8.8053, 0.0, 9.2738], [8.8053, 1.694581, 11.59225], [7.33775, 2.541871, 0.0], [7.33775, 4.236452, 2.31845], [7.33775, 2.541871, 4.6369], [7.33775, 4.236452, 6.95535], [7.33775, 2.541871, 9.2738], [7.33775, 4.236452, 11.59225], [5.8702, 5.083742, 0.0], [5.8702, 6.778323, 2.31845], [5.8702, 5.083742, 4.6369], [5.8702, 6.778323, 6.95535], [5.8702, 5.083742, 9.2738], [5.8702, 6.778323, 11.59225], [4.40265, 7.625613, 0.0], [4.40265, 9.320194, 2.31845], [4.40265, 7.625613, 4.6369], [4.40265, 9.320194, 6.95535], [4.40265, 7.625613, 9.2738], [4.40265, 9.320194, 11.59225]]}, "relaxed_by_dft_angstrom": {"symbols": ["Ti", "Ti", "Ti", "Ti", "Ti", "Ti", "Ti", "Ti", "Ti", "Ti", "Ti", "Ti", "Ti", "Ti", "Ti", "Ti", "Ti", "Ti", "Ti", "Ti", "Ti", "Ti", "Ti", "Ti", "Ti", "Ti", "Ti", "Ti", "Ti", "Ti", "Ti", "Ti", "Ti", "Ti", "Ti", "Ti", "Ti", "Ti", "Ti", "Ti", "Ti", "Ti", "Ti", "Ti", "Ti", "Ti", "Ti", "Ti", "Ti", "Ti", "Ti", "Ti", "Ti", "Ti", "Ti", "Ti", "Ti", "Ti", "Ti", "Ti", "Ti", "Ti", "Ti", "Ti", "Ti", "Ti", "Ti", "Ti", "Ti", "Ti", "Ti", "Ti", "Ti", "Ti", "Ti", "Ti", "Ti", "Ti", "Ti", "Ti", "Ti", "Ti", "Ti", "Ti", "Ti", "Ti", "Ti", "Ti", "Ti", "Ti", "Ti", "Ti", "Ti", "Ti", "Ti", "Ti"], "cell": [[11.7404, 0.0, 0.0], [-5.8702, 10.167485, 0.0], [0.0, 0.0, 13.9107]], "positions": [[-0.0, -0.0, -0.0], [0.0, 1.694581, 2.31845], [-0.0, -0.0, 4.6369], [0.0, 1.694581, 6.95535], [-0.0, -0.0, 9.2738], [0.0, 1.694581, 11.59225], [-1.46755, 2.541871, -0.0], [-1.46755, 4.236452, 2.31845], [-1.46755, 2.541871, 4.6369], [-1.46755, 4.236452, 6.95535], [-1.46755, 2.541871, 9.2738], [-1.46755, 4.236452, 11.59225], [-2.9351, 5.083742, -0.0], [-2.9351, 6.778323, 2.31845], [-2.9351, 5.083742, 4.6369], [-2.9351, 6.778323, 6.95535], [-2.9351, 5.083742, 9.2738], [-2.9351, 6.778323, 11.59225], [-4.40265, 7.625613, -0.0], [-4.40265, 9.320194, 2.31845], [-4.40265, 7.625613, 4.6369], [-4.40265, 9.320194, 6.95535], [-4.40265, 7.625613, 9.2738], [-4.40265, 9.320194, 11.59225], [2.9351, -0.0, -0.0], [2.9351, 1.694581, 2.31845], [2.9351, -0.0, 4.6369], [2.9351, 1.694581, 6.95535], [2.9351, -0.0, 9.2738], [2.9351, 1.694581, 11.59225], [1.46755, 2.541871, -0.0], [1.46755, 4.236452, 2.31845], [1.46755, 2.541871, 4.6369], [1.46755, 4.236452, 6.95535], [1.46755, 2.541871, 9.2738], [1.46755, 4.236452, 11.59225], [-0.0, 5.083742, -0.0], [-0.0, 6.778323, 2.31845], [-0.0, 5.083742, 4.6369], [-0.0, 6.778323, 6.95535], [-0.0, 5.083742, 9.2738], [-0.0, 6.778323, 11.59225], [-1.46755, 7.625613, -0.0], [-1.46755, 9.320194, 2.31845], [-1.46755, 7.625613, 4.6369], [-1.46755, 9.320194, 6.95535], [-1.46755, 7.625613, 9.2738], [-1.46755, 9.320194, 11.59225], [5.8702, -0.0, -0.0], [5.8702, 1.694581, 2.31845], [5.8702, -0.0, 4.6369], [5.8702, 1.694581, 6.95535], [5.8702, -0.0, 9.2738], [5.8702, 1.694581, 11.59225], [4.40265, 2.541871, -0.0], [4.40265, 4.236452, 2.31845], [4.40265, 2.541871, 4.6369], [4.40265, 4.236452, 6.95535], [4.40265, 2.541871, 9.2738], [4.40265, 4.236452, 11.59225], [2.9351, 5.083742, -0.0], [2.9351, 6.778323, 2.31845], [2.9351, 5.083742, 4.6369], [2.9351, 6.778323, 6.95535], [2.9351, 5.083742, 9.2738], [2.9351, 6.778323, 11.59225], [1.46755, 7.625613, -0.0], [1.46755, 9.320194, 2.31845], [1.46755, 7.625613, 4.6369], [1.46755, 9.320194, 6.95535], [1.46755, 7.625613, 9.2738], [1.46755, 9.320194, 11.59225], [8.8053, -0.0, -0.0], [8.8053, 1.694581, 2.31845], [8.8053, -0.0, 4.6369], [8.8053, 1.694581, 6.95535], [8.8053, -0.0, 9.2738], [8.8053, 1.694581, 11.59225], [7.33775, 2.541871, -0.0], [7.33775, 4.236452, 2.31845], [7.33775, 2.541871, 4.6369], [7.33775, 4.236452, 6.95535], [7.33775, 2.541871, 9.2738], [7.33775, 4.236452, 11.59225], [5.8702, 5.083742, -0.0], [5.8702, 6.778323, 2.31845], [5.8702, 5.083742, 4.6369], [5.8702, 6.778323, 6.95535], [5.8702, 5.083742, 9.2738], [5.8702, 6.778323, 11.59225], [4.40265, 7.625613, -0.0], [4.40265, 9.320194, 2.31845], [4.40265, 7.625613, 4.6369], [4.40265, 9.320194, 6.95535], [4.40265, 7.625613, 9.2738], [4.40265, 9.320194, 11.59225]]}}, {"cell": "grain with one Br", "site": "in place of one Ti, 12 neighbours at 2.92–2.98 Å and the next at 4.15", "energy_from_the_grain_eV": 0.0, "k_mesh": [5, 5, 4], "energy_eV": -240706.689909077, "stress_GPa": [[-0.0921, -0.0, -0.0], [-0.0, -0.0855, -0.0], [-0.0, -0.0, -0.3017]], "total_site_moment_bohr_magnetons": 0.0, "start_made_by": "relaxation in the learned potential PET-MAD", "start_angstrom": {"symbols": ["Br", "Ti", "Ti", "Ti", "Ti", "Ti", "Ti", "Ti", "Ti", "Ti", "Ti", "Ti", "Ti", "Ti", "Ti", "Ti", "Ti", "Ti", "Ti", "Ti", "Ti", "Ti", "Ti", "Ti", "Ti", "Ti", "Ti", "Ti", "Ti", "Ti", "Ti", "Ti", "Ti", "Ti", "Ti", "Ti", "Ti", "Ti", "Ti", "Ti", "Ti", "Ti", "Ti", "Ti", "Ti", "Ti", "Ti", "Ti", "Ti", "Ti", "Ti", "Ti", "Ti", "Ti", "Ti", "Ti", "Ti", "Ti", "Ti", "Ti", "Ti", "Ti", "Ti", "Ti", "Ti", "Ti", "Ti", "Ti", "Ti", "Ti", "Ti", "Ti", "Ti", "Ti", "Ti", "Ti", "Ti", "Ti", "Ti", "Ti", "Ti", "Ti", "Ti", "Ti", "Ti", "Ti", "Ti", "Ti", "Ti", "Ti", "Ti", "Ti", "Ti", "Ti", "Ti", "Ti"], "cell": [[11.7404, 0.0, 0.0], [-5.8702, 10.167485, 0.0], [0.0, 0.0, 13.9107]], "positions": [[0.000944, 0.039002, 0.004883], [0.000944, 1.712576, 2.338765], [0.000944, 0.00019, 4.594346], [0.000944, 1.687267, 6.960233], [0.000944, 0.00019, 9.326121], [0.000944, 1.712576, 11.581702], [-1.518935, 2.552547, 0.004883], [-1.468264, 4.229871, 2.321681], [-1.457935, 2.543988, 4.645869], [-1.46224, 4.244306, 6.960233], [-1.457935, 2.543988, 9.274597], [-1.468264, 4.229871, 11.598786], [-2.921752, 5.091076, 0.004883], [-2.943361, 6.788302, 2.321093], [-2.939069, 5.083052, 4.637869], [-2.929635, 6.785915, 6.960233], [-2.939069, 5.083052, 9.282598], [-2.943361, 6.788302, 11.599373], [-4.419858, 7.575229, 0.004883], [-4.394204, 9.322051, 2.333259], [-4.396264, 7.635877, 4.643981], [-4.410704, 9.330056, 6.960233], [-4.396264, 7.635877, 9.276485], [-4.394204, 9.322051, 11.587207], [2.97295, 0.043225, 0.004883], [2.955996, 1.711085, 2.358186], [2.930881, -0.006763, 4.644435], [2.939128, 1.700128, 6.960233], [2.930881, -0.006763, 9.276032], [2.955996, 1.711085, 11.562281], [1.520823, 2.552547, 0.004883], [1.470152, 4.229871, 2.321681], [1.459824, 2.543988, 4.645869], [1.464128, 4.244306, 6.960233], [1.459824, 2.543988, 9.274597], [1.470152, 4.229871, 11.598786], [0.000944, 5.057114, 0.004883], [0.000944, 6.782899, 2.303973], [0.000944, 5.090736, 4.636019], [0.000944, 6.782109, 6.960233], [0.000944, 5.090736, 9.284447], [0.000944, 6.782899, 11.616493], [-1.489424, 7.640989, 0.004883], [-1.474993, 9.331091, 2.321547], [-1.460498, 7.62371, 4.636274], [-1.465711, 9.319988, 6.960233], [-1.460498, 7.62371, 9.284193], [-1.474993, 9.331091, 11.598919], [5.871144, -0.011483, 0.004883], [5.871144, 1.699915, 2.314448], [5.871144, 0.008367, 4.637486], [5.871144, 1.696513, 6.960233], [5.871144, 0.008367, 9.28298], [5.871144, 1.699915, 11.606019], [4.39175, 2.537758, 0.004883], [4.403801, 4.242629, 2.315421], [4.409314, 2.547462, 4.648808], [4.400513, 4.242993, 6.960233], [4.409314, 2.547462, 9.271659], [4.403801, 4.242629, 11.605046], [2.923641, 5.091076, 0.004883], [2.94525, 6.788302, 2.321093], [2.940957, 5.083052, 4.637869], [2.931523, 6.785915, 6.960233], [2.940957, 5.083052, 9.282598], [2.94525, 6.788302, 11.599373], [1.491313, 7.640989, 0.004883], [1.476881, 9.331091, 2.321547], [1.462387, 7.62371, 4.636274], [1.467599, 9.319988, 6.960233], [1.462387, 7.62371, 9.284193], [1.476881, 9.331091, 11.598919], [8.769338, 0.043225, 0.004883], [8.786293, 1.711085, 2.358186], [8.811408, -0.006763, 4.644435], [8.803161, 1.700128, 6.960233], [8.811408, -0.006763, 9.276032], [8.786293, 1.711085, 11.562281], [7.350538, 2.537758, 0.004883], [7.338488, 4.242629, 2.315421], [7.332975, 2.547462, 4.648808], [7.341775, 4.242993, 6.960233], [7.332975, 2.547462, 9.271659], [7.338488, 4.242629, 11.605046], [5.871144, 5.098358, 0.004883], [5.871144, 6.763499, 2.356551], [5.871144, 5.079412, 4.648945], [5.871144, 6.78146, 6.960233], [5.871144, 5.079412, 9.271522], [5.871144, 6.763499, 11.563915], [4.421747, 7.575229, 0.004883], [4.396092, 9.322051, 2.333259], [4.398153, 7.635877, 4.643981], [4.412592, 9.330056, 6.960233], [4.398153, 7.635877, 9.276485], [4.396092, 9.322051, 11.587207]]}, "relaxed_by_dft_angstrom": {"symbols": ["Br", "Ti", "Ti", "Ti", "Ti", "Ti", "Ti", "Ti", "Ti", "Ti", "Ti", "Ti", "Ti", "Ti", "Ti", "Ti", "Ti", "Ti", "Ti", "Ti", "Ti", "Ti", "Ti", "Ti", "Ti", "Ti", "Ti", "Ti", "Ti", "Ti", "Ti", "Ti", "Ti", "Ti", "Ti", "Ti", "Ti", "Ti", "Ti", "Ti", "Ti", "Ti", "Ti", "Ti", "Ti", "Ti", "Ti", "Ti", "Ti", "Ti", "Ti", "Ti", "Ti", "Ti", "Ti", "Ti", "Ti", "Ti", "Ti", "Ti", "Ti", "Ti", "Ti", "Ti", "Ti", "Ti", "Ti", "Ti", "Ti", "Ti", "Ti", "Ti", "Ti", "Ti", "Ti", "Ti", "Ti", "Ti", "Ti", "Ti", "Ti", "Ti", "Ti", "Ti", "Ti", "Ti", "Ti", "Ti", "Ti", "Ti", "Ti", "Ti", "Ti", "Ti", "Ti", "Ti"], "cell": [[11.7404, 0.0, 0.0], [-5.8702, 10.167485, 0.0], [0.0, 0.0, 13.9107]], "positions": [[0.000944, 0.01326, 0.004883], [0.000944, 1.731858, 2.367524], [0.000944, 0.002797, 4.606322], [0.000944, 1.680069, 6.960233], [0.000944, 0.002797, 9.314144], [0.000944, 1.731858, 11.552943], [-1.516785, 2.549854, 0.004883], [-1.474842, 4.222199, 2.328372], [-1.456217, 2.546547, 4.645194], [-1.464158, 4.244065, 6.960233], [-1.456217, 2.546547, 9.275272], [-1.474842, 4.222199, 11.592094], [-2.923869, 5.092707, 0.004883], [-2.952592, 6.78358, 2.327927], [-2.939158, 5.085726, 4.641868], [-2.929549, 6.781878, 6.960233], [-2.939158, 5.085726, 9.278599], [-2.952592, 6.78358, 11.592539], [-4.417486, 7.582706, 0.004883], [-4.374644, 9.310474, 2.359448], [-4.394384, 7.640382, 4.644756], [-4.416931, 9.333299, 6.960233], [-4.394384, 7.640382, 9.275711], [-4.374644, 9.310474, 11.561018], [2.970801, 0.039998, 0.004883], [2.963223, 1.714483, 2.359668], [2.93077, -0.005499, 4.644194], [2.935936, 1.696848, 6.960233], [2.93077, -0.005499, 9.276272], [2.963223, 1.714483, 11.560798], [1.518673, 2.549854, 0.004883], [1.476731, 4.222199, 2.328372], [1.458105, 2.546547, 4.645194], [1.466046, 4.244065, 6.960233], [1.458105, 2.546547, 9.275272], [1.476731, 4.222199, 11.592094], [0.000944, 5.062657, 0.004883], [0.000944, 6.779349, 2.302395], [0.000944, 5.09957, 4.635112], [0.000944, 6.78086, 6.960233], [0.000944, 5.09957, 9.285355], [0.000944, 6.779349, 11.618072], [-1.484183, 7.638425, 0.004883], [-1.476823, 9.336498, 2.328557], [-1.455188, 7.623142, 4.635125], [-1.464507, 9.318547, 6.960233], [-1.455188, 7.623142, 9.285341], [-1.476823, 9.336498, 11.59191], [5.871144, -0.008224, 0.004883], [5.871144, 1.712107, 2.322209], [5.871144, 0.010627, 4.642028], [5.871144, 1.693008, 6.960233], [5.871144, 0.010627, 9.278438], [5.871144, 1.712107, 11.598257], [4.401885, 2.54478, 0.004883], [4.417535, 4.233148, 2.321773], [4.41173, 2.551217, 4.649799], [4.399408, 4.242382, 6.960233], [4.41173, 2.551217, 9.270668], [4.417535, 4.233148, 11.598693], [2.925758, 5.092707, 0.004883], [2.95448, 6.78358, 2.327927], [2.941047, 5.085726, 4.641868], [2.931437, 6.781878, 6.960233], [2.941047, 5.085726, 9.278599], [2.95448, 6.78358, 11.592539], [1.486072, 7.638425, 0.004883], [1.478711, 9.336498, 2.328557], [1.457076, 7.623142, 4.635125], [1.466396, 9.318547, 6.960233], [1.457076, 7.623142, 9.285341], [1.478711, 9.336498, 11.59191], [8.771487, 0.039998, 0.004883], [8.779065, 1.714483, 2.359668], [8.811519, -0.005499, 4.644194], [8.806353, 1.696848, 6.960233], [8.811519, -0.005499, 9.276272], [8.779065, 1.714483, 11.560798], [7.340404, 2.54478, 0.004883], [7.324753, 4.233148, 2.321773], [7.330559, 2.551217, 4.649799], [7.342881, 4.242382, 6.960233], [7.330559, 2.551217, 9.270668], [7.324753, 4.233148, 11.598693], [5.871144, 5.094169, 0.004883], [5.871144, 6.754897, 2.361611], [5.871144, 5.081355, 4.650092], [5.871144, 6.783883, 6.960233], [5.871144, 5.081355, 9.270375], [5.871144, 6.754897, 11.558855], [4.419374, 7.582706, 0.004883], [4.376532, 9.310474, 2.359448], [4.396272, 7.640382, 4.644756], [4.41882, 9.333299, 6.960233], [4.396272, 7.640382, 9.275711], [4.376532, 9.310474, 11.561018]]}}, {"cell": "clean Σ13(31-40) tilt boundary", "k_mesh": [4, 3, 2], "energy_eV": -280478.9120762817, "stress_GPa": [[-3.136, -0.0759, -0.1435], [-0.0759, -0.3206, -0.0244], [-0.1435, -0.0244, -0.8672]], "total_site_moment_bohr_magnetons": 0.0, "start_made_by": "relaxation in the learned potential PET-MAD", "start_angstrom": {"symbols": ["Ti", "Ti", "Ti", "Ti", "Ti", "Ti", "Ti", "Ti", "Ti", "Ti", "Ti", "Ti", "Ti", "Ti", "Ti", "Ti", "Ti", "Ti", "Ti", "Ti", "Ti", "Ti", "Ti", "Ti", "Ti", "Ti", "Ti", "Ti", "Ti", "Ti", "Ti", "Ti", "Ti", "Ti", "Ti", "Ti", "Ti", "Ti", "Ti", "Ti", "Ti", "Ti", "Ti", "Ti", "Ti", "Ti", "Ti", "Ti", "Ti", "Ti", "Ti", "Ti", "Ti", "Ti", "Ti", "Ti", "Ti", "Ti", "Ti", "Ti", "Ti", "Ti", "Ti", "Ti", "Ti", "Ti", "Ti", "Ti", "Ti", "Ti", "Ti", "Ti", "Ti", "Ti", "Ti", "Ti", "Ti", "Ti", "Ti", "Ti", "Ti", "Ti", "Ti", "Ti", "Ti", "Ti", "Ti", "Ti", "Ti", "Ti", "Ti", "Ti", "Ti", "Ti", "Ti", "Ti", "Ti", "Ti", "Ti", "Ti", "Ti", "Ti", "Ti", "Ti", "Ti", "Ti", "Ti", "Ti", "Ti", "Ti", "Ti", "Ti"], "cell": [[9.2738, 0.0, 0.0], [0.0, 10.582654, 0.0], [2.086605, -4.938572, 19.524311]], "positions": [[8.28454, 0.054344, 15.128377], [10.50137, 6.194177, 14.885966], [7.538523, 2.852863, 15.818952], [10.363365, -1.494287, 15.483573], [8.005874, 5.680644, 16.382661], [10.213457, 1.228113, 16.4364], [7.984972, -2.030272, 17.153544], [10.044853, 4.093215, 16.814181], [7.900077, 0.761094, 18.014877], [10.309619, -3.689929, 17.655989], [7.80404, 3.67524, 18.53224], [10.24223, -0.876169, 18.376243], [7.956606, -4.107916, 19.294708], [10.191912, 2.090138, 19.084585], [1.199149, 3.616692, 0.462917], [3.434455, 9.814746, 0.252795], [1.148831, 6.582999, 1.17126], [3.587021, 2.03159, 1.015263], [1.081442, 9.396759, 1.891513], [3.490984, 4.945736, 1.532626], [1.346208, 1.613615, 2.733321], [3.40609, 7.737102, 2.393959], [1.177604, 4.478717, 3.111103], [3.385187, 0.026186, 3.164842], [1.027696, 7.201117, 4.06393], [3.852539, 2.853967, 3.72855], [0.889691, -0.487348, 4.661536], [3.106521, 5.652486, 4.419126], [9.22433, 2.667513, 14.161333], [3.19349, -2.632634, 14.402546], [8.777668, 5.357126, 13.477312], [1.925109, 0.89383, 13.749151], [9.54044, -2.452385, 12.815077], [2.073404, 3.833525, 13.125368], [9.078475, 0.382243, 12.218897], [2.203842, 6.518549, 12.106542], [9.113709, 3.333952, 11.418415], [2.378839, -1.214925, 11.834881], [9.151986, 6.068601, 10.530876], [2.144233, 1.670867, 11.042547], [9.231581, -1.655996, 10.125378], [2.240914, 4.457767, 10.149531], [9.150147, 1.249063, 9.397972], [2.15948, 7.362826, 9.422124], [9.246828, 4.035963, 8.504955], [2.239075, -0.361771, 9.016626], [9.012222, 6.921755, 7.712621], [2.277352, 2.372878, 8.129088], [9.187219, -0.811719, 7.44096], [2.312587, 5.324586, 7.328606], [9.317657, 1.873305, 6.422135], [1.850622, 8.159215, 6.732426], [9.465952, 4.813, 5.798351], [2.613393, 0.349703, 6.07019], [8.197571, 8.339464, 5.144956], [2.166732, 3.039317, 5.38617], [3.64764, 0.054344, 15.128377], [5.86447, 6.194177, 14.885966], [2.901623, 2.852863, 15.818952], [5.726465, -1.494287, 15.483573], [3.368974, 5.680644, 16.382661], [5.576557, 1.228113, 16.4364], [3.348072, -2.030272, 17.153544], [5.407953, 4.093215, 16.814181], [3.263177, 0.761094, 18.014877], [5.672719, -3.689929, 17.655989], [3.16714, 3.67524, 18.53224], [5.60533, -0.876169, 18.376243], [3.319706, -4.107916, 19.294708], [5.555012, 2.090138, 19.084585], [5.836049, 3.616692, 0.462917], [8.071355, 9.814746, 0.252795], [5.785731, 6.582999, 1.17126], [8.223921, 2.03159, 1.015263], [5.718342, 9.396759, 1.891513], [8.127884, 4.945736, 1.532626], [5.983108, 1.613615, 2.733321], [8.04299, 7.737102, 2.393959], [5.814504, 4.478717, 3.111103], [8.022087, 0.026186, 3.164842], [5.664596, 7.201117, 4.06393], [8.489439, 2.853967, 3.72855], [5.526591, -0.487348, 4.661536], [7.743421, 5.652486, 4.419126], [4.58743, 2.667513, 14.161333], [7.83039, -2.632634, 14.402546], [4.140768, 5.357126, 13.477312], [6.562009, 0.89383, 13.749151], [4.90354, -2.452385, 12.815077], [6.710304, 3.833525, 13.125368], [4.441575, 0.382243, 12.218897], [6.840742, 6.518549, 12.106542], [4.476809, 3.333952, 11.418415], [7.015739, -1.214925, 11.834881], [4.515086, 6.068601, 10.530876], [6.781133, 1.670867, 11.042547], [4.594681, -1.655996, 10.125378], [6.877814, 4.457767, 10.149531], [4.513247, 1.249063, 9.397972], [6.79638, 7.362826, 9.422124], [4.609928, 4.035963, 8.504955], [6.875975, -0.361771, 9.016626], [4.375322, 6.921755, 7.712621], [6.914252, 2.372878, 8.129088], [4.550319, -0.811719, 7.44096], [6.949487, 5.324586, 7.328606], [4.680757, 1.873305, 6.422135], [6.487522, 8.159215, 6.732426], [4.829052, 4.813, 5.798351], [7.250293, 0.349703, 6.07019], [3.560671, 8.339464, 5.144956], [6.803632, 3.039317, 5.38617]]}, "relaxed_by_dft_angstrom": {"symbols": ["Ti", "Ti", "Ti", "Ti", "Ti", "Ti", "Ti", "Ti", "Ti", "Ti", "Ti", "Ti", "Ti", "Ti", "Ti", "Ti", "Ti", "Ti", "Ti", "Ti", "Ti", "Ti", "Ti", "Ti", "Ti", "Ti", "Ti", "Ti", "Ti", "Ti", "Ti", "Ti", "Ti", "Ti", "Ti", "Ti", "Ti", "Ti", "Ti", "Ti", "Ti", "Ti", "Ti", "Ti", "Ti", "Ti", "Ti", "Ti", "Ti", "Ti", "Ti", "Ti", "Ti", "Ti", "Ti", "Ti", "Ti", "Ti", "Ti", "Ti", "Ti", "Ti", "Ti", "Ti", "Ti", "Ti", "Ti", "Ti", "Ti", "Ti", "Ti", "Ti", "Ti", "Ti", "Ti", "Ti", "Ti", "Ti", "Ti", "Ti", "Ti", "Ti", "Ti", "Ti", "Ti", "Ti", "Ti", "Ti", "Ti", "Ti", "Ti", "Ti", "Ti", "Ti", "Ti", "Ti", "Ti", "Ti", "Ti", "Ti", "Ti", "Ti", "Ti", "Ti", "Ti", "Ti", "Ti", "Ti", "Ti", "Ti", "Ti", "Ti"], "cell": [[9.2738, 0.0, 0.0], [0.0, 10.582654, 0.0], [2.086605, -4.938572, 19.524311]], "positions": [[8.266245, -0.003844, 15.125327], [10.488684, 6.119645, 14.911225], [7.601742, 2.863128, 15.837667], [10.343627, -1.551484, 15.533203], [7.991599, 5.681297, 16.443662], [10.244124, 1.194685, 16.413109], [7.950306, -2.040427, 17.19225], [10.093816, 4.073308, 16.882448], [7.910004, 0.767075, 17.980974], [10.285554, -3.683872, 17.661337], [7.833141, 3.657098, 18.557568], [10.222191, -0.878294, 18.394464], [7.947344, -4.088056, 19.29952], [10.214422, 2.043683, 19.083473], [1.176639, 3.663147, 0.464029], [3.443718, 9.794886, 0.247982], [1.16887, 6.585124, 1.153038], [3.55792, 2.049732, 0.989935], [1.105507, 9.390702, 1.886165], [3.481057, 4.939755, 1.566528], [1.297245, 1.633522, 2.665054], [3.440755, 7.747257, 2.355253], [1.146937, 4.512145, 3.134393], [3.399462, 0.025533, 3.103841], [1.047434, 7.258314, 4.0143], [3.789319, 2.843702, 3.709835], [0.902377, -0.412815, 4.636277], [3.124816, 5.710673, 4.422176], [9.23041, 2.62554, 14.116963], [3.206888, -2.692462, 14.452464], [8.82481, 5.311663, 13.444288], [1.936064, 0.812288, 13.72427], [9.512648, -2.419723, 12.813399], [2.11737, 3.764682, 13.100728], [9.10428, 0.410212, 12.159538], [2.169004, 6.491472, 12.125931], [9.143169, 3.333716, 11.389454], [2.366476, -1.235673, 11.780823], [9.128286, 6.096689, 10.534258], [2.159727, 1.670412, 11.020416], [9.245279, -1.649528, 10.119512], [2.241889, 4.450624, 10.15898], [9.149172, 1.256206, 9.388523], [2.145783, 7.356358, 9.427991], [9.231334, 4.036418, 8.527087], [2.262776, -0.389859, 9.013244], [9.024585, 6.942502, 7.76668], [2.247892, 2.373114, 8.158049], [9.222057, -0.784643, 7.421572], [2.286781, 5.296618, 7.387965], [9.273691, 1.942148, 6.446775], [1.878413, 8.126553, 6.734103], [9.454997, 4.894541, 5.823233], [2.566251, 0.395167, 6.103214], [8.184173, 8.399292, 5.095038], [2.160651, 3.08129, 5.43054], [3.629345, -0.003844, 15.125327], [5.851784, 6.119645, 14.911225], [2.964842, 2.863128, 15.837667], [5.706727, -1.551484, 15.533203], [3.354699, 5.681297, 16.443662], [5.607224, 1.194685, 16.413109], [3.313406, -2.040427, 17.19225], [5.456916, 4.073308, 16.882448], [3.273104, 0.767075, 17.980974], [5.648654, -3.683872, 17.661337], [3.196241, 3.657098, 18.557568], [5.585291, -0.878294, 18.394464], [3.310444, -4.088056, 19.29952], [5.577522, 2.043683, 19.083473], [5.813539, 3.663147, 0.464029], [8.080618, 9.794886, 0.247982], [5.80577, 6.585124, 1.153038], [8.19482, 2.049732, 0.989935], [5.742407, 9.390702, 1.886165], [8.117957, 4.939755, 1.566528], [5.934145, 1.633522, 2.665054], [8.077655, 7.747257, 2.355253], [5.783837, 4.512145, 3.134393], [8.036362, 0.025533, 3.103841], [5.684334, 7.258314, 4.0143], [8.426219, 2.843702, 3.709835], [5.539277, -0.412815, 4.636277], [7.761716, 5.710673, 4.422176], [4.59351, 2.62554, 14.116963], [7.843788, -2.692462, 14.452464], [4.18791, 5.311663, 13.444288], [6.572964, 0.812288, 13.72427], [4.875748, -2.419723, 12.813399], [6.75427, 3.764682, 13.100728], [4.46738, 0.410212, 12.159538], [6.805904, 6.491472, 12.125931], [4.506269, 3.333716, 11.389454], [7.003376, -1.235673, 11.780823], [4.491386, 6.096689, 10.534258], [6.796627, 1.670412, 11.020416], [4.608379, -1.649528, 10.119512], [6.878789, 4.450624, 10.15898], [4.512272, 1.256206, 9.388523], [6.782683, 7.356358, 9.427991], [4.594434, 4.036418, 8.527087], [6.899676, -0.389859, 9.013244], [4.387685, 6.942502, 7.76668], [6.884792, 2.373114, 8.158049], [4.585157, -0.784643, 7.421572], [6.923681, 5.296618, 7.387965], [4.636791, 1.942148, 6.446775], [6.515313, 8.126553, 6.734103], [4.818097, 4.894541, 5.823233], [7.203151, 0.395167, 6.103214], [3.547273, 8.399292, 5.095038], [6.797551, 3.08129, 5.43054]]}}, {"cell": "Σ13(31-40) tilt boundary with one Br", "site": "in place of one Ti, 0.5 Å from site 7, 9 neighbours at 2.52–3.03 Å and the next at 3.41", "energy_from_the_grain_eV": -0.959, "k_mesh": [4, 3, 2], "energy_eV": -280767.2884904372, "stress_GPa": [[-3.3645, -0.1483, -0.4693], [-0.1483, -0.1651, -0.5237], [-0.4693, -0.5237, -1.2267]], "total_site_moment_bohr_magnetons": 0.0, "start_made_by": "relaxation in the learned potential PET-MAD", "start_angstrom": {"symbols": ["Ti", "Ti", "Ti", "Ti", "Ti", "Ti", "Ti", "Ti", "Ti", "Ti", "Ti", "Ti", "Ti", "Ti", "Ti", "Ti", "Ti", "Ti", "Ti", "Ti", "Ti", "Ti", "Ti", "Ti", "Ti", "Ti", "Ti", "Ti", "Br", "Ti", "Ti", "Ti", "Ti", "Ti", "Ti", "Ti", "Ti", "Ti", "Ti", "Ti", "Ti", "Ti", "Ti", "Ti", "Ti", "Ti", "Ti", "Ti", "Ti", "Ti", "Ti", "Ti", "Ti", "Ti", "Ti", "Ti", "Ti", "Ti", "Ti", "Ti", "Ti", "Ti", "Ti", "Ti", "Ti", "Ti", "Ti", "Ti", "Ti", "Ti", "Ti", "Ti", "Ti", "Ti", "Ti", "Ti", "Ti", "Ti", "Ti", "Ti", "Ti", "Ti", "Ti", "Ti", "Ti", "Ti", "Ti", "Ti", "Ti", "Ti", "Ti", "Ti", "Ti", "Ti", "Ti", "Ti", "Ti", "Ti", "Ti", "Ti", "Ti", "Ti", "Ti", "Ti", "Ti", "Ti", "Ti", "Ti", "Ti", "Ti", "Ti", "Ti"], "cell": [[9.2738, 0.0, 0.0], [0.0, 10.582654, 0.0], [2.086605, -4.938572, 19.524311]], "positions": [[8.255429, 0.008876, 15.081634], [10.456313, 6.151105, 14.972526], [7.789002, 3.046347, 15.865558], [10.322072, -1.471732, 15.518009], [8.010465, 5.779558, 16.594984], [10.340026, 1.271718, 16.371811], [7.967231, -1.962541, 17.203657], [10.220583, 4.228544, 17.079182], [7.975974, 0.87547, 17.907658], [10.317938, -3.562544, 17.705626], [7.882658, 3.712784, 18.60534], [10.246634, -0.751681, 18.384645], [7.980141, -4.008636, 19.345709], [10.275293, 2.110066, 19.064916], [1.198459, 3.717287, 0.458653], [3.496503, 9.871958, 0.283248], [1.199877, 6.612575, 1.165129], [3.571469, 2.125981, 1.006982], [1.136721, 9.431428, 1.928398], [3.502105, 4.999975, 1.57141], [1.299998, 1.658283, 2.678674], [3.463691, 7.783541, 2.343935], [1.170232, 4.524841, 3.133923], [3.414313, 0.075061, 3.129967], [1.055848, 7.264362, 4.018793], [3.799608, 2.885708, 3.715791], [0.911669, -0.402761, 4.643448], [3.127494, 5.728247, 4.433965], [8.944203, 2.341344, 13.704211], [3.162895, -2.664913, 14.450718], [8.807503, 5.249204, 13.53587], [1.890029, 0.76439, 13.638203], [9.480516, -2.469161, 12.815735], [2.020067, 3.660658, 13.405813], [9.045132, 0.315449, 12.032448], [2.104346, 6.313139, 12.206246], [9.173331, 3.269103, 11.272611], [2.322861, -1.338072, 11.767481], [9.09854, 6.026092, 10.546369], [2.166594, 1.533447, 10.953881], [9.21868, -1.724354, 10.085735], [2.230979, 4.411753, 10.17952], [9.115676, 1.217569, 9.355927], [2.132631, 7.273094, 9.468196], [9.222868, 4.029058, 8.526496], [2.239682, -0.461239, 8.984415], [9.00876, 6.932241, 7.767284], [2.218297, 2.345283, 8.162082], [9.217121, -0.796674, 7.386273], [2.286288, 5.264041, 7.394981], [9.269461, 1.941599, 6.417052], [1.883292, 8.101308, 6.745875], [9.458143, 4.898967, 5.824213], [2.560934, 0.390837, 6.121458], [8.177092, 8.412924, 5.080252], [2.161922, 3.080711, 5.42746], [3.656005, 0.033749, 15.124552], [5.939796, 6.037379, 14.895776], [3.126819, 2.925166, 16.030364], [5.684768, -1.599089, 15.559852], [3.411055, 5.755876, 16.442879], [5.734867, 1.230218, 16.350688], [3.311784, -1.966036, 17.205727], [5.544511, 4.119947, 16.931916], [3.318127, 0.827253, 17.976946], [5.65616, -3.60527, 17.69638], [3.261668, 3.755751, 18.659959], [5.617773, -0.80536, 18.388696], [3.331406, -4.034358, 19.3288], [5.617813, 2.098878, 19.063263], [5.837444, 3.745758, 0.452122], [8.10431, 9.868962, 0.316121], [5.841097, 6.614037, 1.133789], [8.212738, 2.135989, 1.01507], [5.763945, 9.421804, 1.933084], [8.146606, 5.004939, 1.58526], [5.934903, 1.663448, 2.674102], [8.101014, 7.791813, 2.355683], [5.801629, 4.535563, 3.12377], [8.047176, 0.077897, 3.136362], [5.6902, 7.264073, 4.006323], [8.43722, 2.884447, 3.714953], [5.54447, -0.399906, 4.644203], [7.763697, 5.732178, 4.434745], [4.579527, 2.629118, 14.147621], [7.835003, -2.698819, 14.460976], [4.154425, 5.259339, 13.488032], [6.393551, 0.635038, 13.691389], [4.860424, -2.467524, 12.821758], [6.679231, 3.706532, 13.011393], [4.402425, 0.326509, 12.152287], [6.825384, 6.422494, 12.169003], [4.401822, 3.303265, 11.46259], [6.96728, -1.32124, 11.735239], [4.480627, 6.068558, 10.589839], [6.687593, 1.607569, 10.937369], [4.577911, -1.665749, 10.100469], [6.852749, 4.363344, 10.174131], [4.487555, 1.233049, 9.325562], [6.759204, 7.294578, 9.433875], [4.573205, 4.005828, 8.558089], [6.888285, -0.442259, 8.999823], [4.372088, 6.924912, 7.787304], [6.875675, 2.352843, 8.129487], [4.591367, -0.801964, 7.396828], [6.91472, 5.26799, 7.40011], [4.627481, 1.955534, 6.43145], [6.515657, 8.097679, 6.73875], [4.827537, 4.902884, 5.827785], [7.188124, 0.394424, 6.116039], [3.545967, 8.40935, 5.08303], [6.799101, 3.084461, 5.415211]]}, "relaxed_by_dft_angstrom": {"symbols": ["Ti", "Ti", "Ti", "Ti", "Ti", "Ti", "Ti", "Ti", "Ti", "Ti", "Ti", "Ti", "Ti", "Ti", "Ti", "Ti", "Ti", "Ti", "Ti", "Ti", "Ti", "Ti", "Ti", "Ti", "Ti", "Ti", "Ti", "Ti", "Br", "Ti", "Ti", "Ti", "Ti", "Ti", "Ti", "Ti", "Ti", "Ti", "Ti", "Ti", "Ti", "Ti", "Ti", "Ti", "Ti", "Ti", "Ti", "Ti", "Ti", "Ti", "Ti", "Ti", "Ti", "Ti", "Ti", "Ti", "Ti", "Ti", "Ti", "Ti", "Ti", "Ti", "Ti", "Ti", "Ti", "Ti", "Ti", "Ti", "Ti", "Ti", "Ti", "Ti", "Ti", "Ti", "Ti", "Ti", "Ti", "Ti", "Ti", "Ti", "Ti", "Ti", "Ti", "Ti", "Ti", "Ti", "Ti", "Ti", "Ti", "Ti", "Ti", "Ti", "Ti", "Ti", "Ti", "Ti", "Ti", "Ti", "Ti", "Ti", "Ti", "Ti", "Ti", "Ti", "Ti", "Ti", "Ti", "Ti", "Ti", "Ti", "Ti", "Ti"], "cell": [[9.2738, 0.0, 0.0], [0.0, 10.582654, 0.0], [2.086605, -4.938572, 19.524311]], "positions": [[8.188166, 0.004471, 14.993006], [10.435483, 6.24506, 14.997362], [7.783759, 3.076973, 15.849401], [10.302689, -1.417545, 15.457301], [8.002915, 5.77053, 16.580441], [10.362661, 1.28829, 16.283004], [7.994918, -1.945118, 17.195364], [10.241479, 4.241372, 17.021941], [7.986997, 0.886211, 17.884402], [10.324647, -3.590732, 17.706605], [7.913471, 3.739325, 18.604826], [10.271327, -0.728792, 18.36658], [7.984073, -3.991118, 19.347146], [10.30104, 2.126137, 19.007859], [1.216076, 3.727783, 0.462394], [3.518002, 9.880149, 0.304969], [1.214045, 6.64027, 1.15541], [3.591819, 2.13441, 1.022333], [1.151429, 9.454907, 1.940159], [3.520322, 5.016879, 1.570218], [1.30989, 1.682406, 2.677068], [3.485226, 7.787015, 2.350137], [1.177896, 4.557058, 3.126936], [3.420974, 0.097976, 3.150768], [1.062307, 7.280379, 4.018907], [3.806105, 2.908101, 3.712947], [0.911326, -0.386435, 4.651329], [3.111319, 5.737961, 4.460087], [9.048211, 2.386447, 13.778524], [3.165317, -2.624287, 14.441058], [8.769702, 5.207916, 13.551008], [1.969984, 0.753655, 13.551322], [9.425206, -2.51171, 12.781252], [1.984595, 3.718358, 13.604752], [9.013042, 0.324161, 12.102608], [2.092143, 6.281132, 12.22674], [9.180034, 3.317731, 11.302465], [2.334992, -1.397635, 11.749631], [9.090613, 6.016438, 10.530913], [2.111769, 1.454454, 10.94021], [9.201531, -1.696973, 10.082893], [2.214644, 4.423869, 10.146989], [9.101181, 1.209154, 9.336983], [2.126102, 7.277411, 9.470899], [9.198866, 4.021985, 8.529195], [2.225964, -0.480173, 8.967399], [9.012319, 6.932129, 7.757263], [2.21466, 2.339521, 8.162097], [9.187857, -0.799089, 7.39632], [2.2804, 5.250587, 7.399961], [9.266584, 1.947163, 6.42102], [1.899707, 8.097816, 6.754105], [9.464099, 4.907327, 5.81765], [2.550908, 0.393973, 6.12191], [8.175097, 8.425166, 5.075049], [2.154909, 3.084028, 5.424492], [3.614349, 0.050447, 15.166973], [5.989992, 5.960279, 14.862455], [3.151867, 2.949498, 16.089507], [5.665316, -1.6461, 15.635592], [3.449813, 5.748618, 16.391631], [5.74551, 1.233154, 16.352602], [3.293262, -1.987683, 17.201973], [5.567849, 4.121563, 16.988512], [3.351833, 0.82291, 17.964527], [5.669238, -3.602194, 17.716935], [3.273639, 3.798605, 18.663315], [5.628335, -0.815016, 18.396415], [3.346918, -4.030092, 19.33466], [5.635961, 2.112978, 19.07598], [5.861997, 3.760133, 0.44925], [8.111516, 9.883087, 0.326022], [5.874814, 6.643454, 1.116425], [8.230209, 2.153897, 0.997684], [5.771727, 9.444496, 1.948189], [8.166607, 5.023164, 1.565133], [5.951128, 1.688711, 2.668731], [8.1253, 7.809589, 2.34362], [5.820067, 4.56032, 3.115179], [8.055944, 0.098505, 3.140245], [5.703988, 7.273469, 3.992808], [8.445504, 2.906456, 3.709252], [5.551351, -0.382307, 4.644693], [7.753911, 5.741531, 4.448726], [4.564802, 2.620557, 14.171362], [7.812313, -2.703717, 14.470758], [4.172949, 5.24568, 13.473238], [6.22804, 0.472533, 13.742891], [4.870567, -2.498522, 12.835572], [6.686449, 3.559763, 13.005715], [4.424469, 0.300753, 12.089069], [6.821467, 6.36062, 12.17018], [4.304865, 3.253515, 11.498811], [6.94876, -1.363056, 11.722862], [4.469371, 6.056715, 10.599034], [6.679046, 1.613378, 10.904369], [4.556013, -1.705337, 10.061069], [6.813005, 4.323821, 10.213598], [4.466275, 1.233942, 9.315611], [6.775304, 7.281028, 9.451841], [4.568756, 3.996691, 8.553607], [6.852207, -0.451413, 9.006846], [4.375305, 6.909651, 7.795704], [6.865714, 2.325037, 8.122366], [4.569376, -0.79384, 7.385791], [6.905536, 5.255834, 7.427788], [4.619981, 1.972977, 6.417068], [6.520988, 8.091992, 6.749147], [4.844258, 4.917517, 5.8167], [7.179702, 0.394689, 6.114846], [3.55273, 8.414403, 5.076405], [6.801521, 3.093305, 5.414301]]}}, {"cell": "Σ13(31-40) tilt boundary with one Br", "site": "in place of one Ti, 0.6 Å from site 4, 8 neighbours at 2.49–2.94 Å and the next at 3.50", "energy_from_the_grain_eV": -0.851, "k_mesh": [4, 3, 2], "energy_eV": -280767.18234754365, "stress_GPa": [[-3.0129, 0.4054, -0.7584], [0.4054, -1.1426, -0.7856], [-0.7584, -0.7856, -0.5907]], "total_site_moment_bohr_magnetons": 0.0, "start_made_by": "relaxation in the learned potential PET-MAD", "start_angstrom": {"symbols": ["Ti", "Ti", "Ti", "Ti", "Ti", "Ti", "Ti", "Ti", "Ti", "Ti", "Ti", "Ti", "Ti", "Ti", "Ti", "Ti", "Ti", "Ti", "Ti", "Ti", "Ti", "Ti", "Ti", "Ti", "Ti", "Ti", "Ti", "Ti", "Ti", "Ti", "Ti", "Ti", "Ti", "Ti", "Ti", "Ti", "Ti", "Ti", "Ti", "Ti", "Ti", "Ti", "Ti", "Ti", "Ti", "Ti", "Ti", "Ti", "Ti", "Ti", "Ti", "Ti", "Ti", "Ti", "Ti", "Ti", "Ti", "Ti", "Ti", "Ti", "Ti", "Ti", "Ti", "Ti", "Ti", "Ti", "Ti", "Ti", "Ti", "Ti", "Ti", "Ti", "Ti", "Ti", "Ti", "Ti", "Ti", "Ti", "Ti", "Ti", "Ti", "Br", "Ti", "Ti", "Ti", "Ti", "Ti", "Ti", "Ti", "Ti", "Ti", "Ti", "Ti", "Ti", "Ti", "Ti", "Ti", "Ti", "Ti", "Ti", "Ti", "Ti", "Ti", "Ti", "Ti", "Ti", "Ti", "Ti", "Ti", "Ti", "Ti", "Ti"], "cell": [[9.2738, 0.0, 0.0], [0.0, 10.582654, 0.0], [2.086605, -4.938572, 19.524311]], "positions": [[8.279676, -0.059868, 15.101327], [10.476464, 6.052982, 14.903446], [7.568808, 2.797578, 15.803519], [10.33402, -1.576418, 15.556609], [7.957564, 5.579895, 16.444101], [10.213634, 1.129056, 16.467596], [7.92633, -2.10581, 17.259163], [10.075224, 3.973012, 16.876453], [7.848088, 0.703459, 17.944487], [10.243887, -3.791703, 17.587236], [7.800387, 3.500614, 18.558797], [10.139108, -0.895791, 18.507107], [7.869865, -4.177866, 19.254642], [10.150328, 1.837105, 19.180769], [1.109626, 3.576348, 0.478392], [3.387812, 9.668206, 0.152733], [1.010876, 6.30599, 1.304088], [3.502596, 1.918042, 0.909526], [1.073618, 9.209036, 1.811828], [3.220544, 4.77813, 1.735959], [1.262818, 1.428506, 2.443744], [3.412082, 7.643259, 2.335402], [0.846359, 4.286002, 3.538126], [3.446112, -0.127164, 2.88661], [1.04418, 7.275669, 4.004222], [3.497947, 2.530495, 3.668915], [1.06341, -0.483504, 4.568809], [3.040369, 5.824271, 4.514417], [9.228726, 2.595984, 14.123437], [3.222576, -2.761279, 14.516725], [8.831284, 5.288943, 13.437407], [1.915884, 0.772539, 13.75194], [9.495409, -2.404977, 12.812247], [2.130987, 3.714161, 13.115532], [9.122072, 0.463184, 12.142609], [2.174033, 6.466954, 12.178459], [9.195504, 3.379903, 11.374429], [2.402496, -1.244024, 11.830886], [9.168034, 6.164751, 10.525508], [2.210559, 1.678001, 11.019417], [9.284918, -1.526591, 10.127023], [2.298236, 4.485458, 10.214929], [9.196355, 1.383842, 9.342011], [2.208703, 7.484647, 9.530821], [9.361514, 4.120666, 8.498901], [2.348138, -0.313456, 9.051763], [9.067772, 7.185465, 7.878067], [2.33407, 2.354358, 8.211296], [9.345161, -0.544559, 7.38844], [2.371446, 5.589835, 7.522363], [9.517203, 2.094396, 6.343652], [1.917828, 8.285035, 6.750955], [9.550062, 5.193666, 5.992168], [2.704604, 0.658078, 5.975421], [8.279647, 8.520016, 5.140848], [2.485213, 3.541398, 5.843766], [3.654983, -0.055848, 15.087841], [5.846448, 6.045317, 14.89152], [2.947031, 2.781676, 15.818416], [5.701448, -1.58769, 15.580942], [3.336056, 5.574302, 16.430241], [5.557028, 1.158223, 16.444047], [3.235636, -2.106137, 17.242039], [5.440805, 3.9969, 16.896479], [3.222651, 0.655843, 17.967921], [5.606101, -3.721712, 17.590088], [3.133534, 3.476475, 18.561525], [5.515629, -0.933929, 18.418976], [3.264952, -4.221446, 19.235605], [5.47728, 1.864159, 19.167044], [5.655915, 3.655839, 0.547332], [8.039654, 9.701369, 0.205993], [5.706074, 6.441461, 1.205511], [8.075399, 1.920267, 0.72022], [5.725685, 9.336037, 1.802149], [7.833073, 4.646323, 1.859085], [5.868154, 1.695827, 2.592558], [8.018656, 7.687395, 2.331183], [5.362993, 4.658841, 3.35167], [8.015753, -0.195802, 3.025909], [5.700721, 7.491507, 4.023338], [8.310031, 2.357561, 3.260343], [5.538367, -0.270454, 4.607754], [7.654414, 5.955598, 4.505495], [4.598, 2.600792, 14.113405], [7.85363, -2.760988, 14.515637], [4.192938, 5.290039, 13.431644], [6.549919, 0.767609, 13.747111], [4.871204, -2.402492, 12.807883], [6.771561, 3.716799, 13.087106], [4.484584, 0.462342, 12.125508], [6.821909, 6.460912, 12.165086], [4.551632, 3.387924, 11.359343], [7.034557, -1.233534, 11.809406], [4.52921, 6.170918, 10.531017], [6.840049, 1.691896, 11.020684], [4.660715, -1.513116, 10.117471], [6.939695, 4.444499, 10.151896], [4.653426, 1.405485, 9.303033], [6.836068, 7.446543, 9.520174], [4.639894, 4.164011, 8.498089], [6.978381, -0.334734, 8.983196], [4.449745, 7.192246, 7.842732], [7.031325, 2.550504, 8.002863], [4.668334, -0.534818, 7.355298], [7.018597, 5.431817, 7.503767], [4.893674, 2.212565, 6.247055], [6.565603, 8.26036, 6.764844], [5.019376, 5.181787, 5.914832], [7.233208, 0.503548, 6.136199], [3.580988, 8.511898, 5.105644], [7.225488, 3.475818, 5.26599]]}, "relaxed_by_dft_angstrom": {"symbols": ["Ti", "Ti", "Ti", "Ti", "Ti", "Ti", "Ti", "Ti", "Ti", "Ti", "Ti", "Ti", "Ti", "Ti", "Ti", "Ti", "Ti", "Ti", "Ti", "Ti", "Ti", "Ti", "Ti", "Ti", "Ti", "Ti", "Ti", "Ti", "Ti", "Ti", "Ti", "Ti", "Ti", "Ti", "Ti", "Ti", "Ti", "Ti", "Ti", "Ti", "Ti", "Ti", "Ti", "Ti", "Ti", "Ti", "Ti", "Ti", "Ti", "Ti", "Ti", "Ti", "Ti", "Ti", "Ti", "Ti", "Ti", "Ti", "Ti", "Ti", "Ti", "Ti", "Ti", "Ti", "Ti", "Ti", "Ti", "Ti", "Ti", "Ti", "Ti", "Ti", "Ti", "Ti", "Ti", "Ti", "Ti", "Ti", "Ti", "Ti", "Ti", "Br", "Ti", "Ti", "Ti", "Ti", "Ti", "Ti", "Ti", "Ti", "Ti", "Ti", "Ti", "Ti", "Ti", "Ti", "Ti", "Ti", "Ti", "Ti", "Ti", "Ti", "Ti", "Ti", "Ti", "Ti", "Ti", "Ti", "Ti", "Ti", "Ti", "Ti"], "cell": [[9.2738, 0.0, 0.0], [0.0, 10.582654, 0.0], [2.086605, -4.938572, 19.524311]], "positions": [[8.31357, -0.05525, 15.029123], [10.478546, 6.054566, 14.898138], [7.540781, 2.774341, 15.8035], [10.300154, -1.58622, 15.600527], [7.939955, 5.578585, 16.432112], [10.159465, 1.094049, 16.495703], [7.891463, -2.100995, 17.261416], [10.042517, 3.96054, 16.853652], [7.791393, 0.659341, 17.973331], [10.214749, -3.793785, 17.590551], [7.754643, 3.494445, 18.539545], [10.102675, -0.948494, 18.529315], [7.842804, -4.198188, 19.232379], [10.075388, 1.854747, 19.155942], [1.079873, 3.528537, 0.500433], [3.351121, 9.655526, 0.142167], [0.947385, 6.352886, 1.270727], [3.49875, 1.874612, 0.972226], [1.026769, 9.249992, 1.798996], [3.151829, 4.788584, 1.729465], [1.277539, 1.39671, 2.610972], [3.332573, 7.670852, 2.338995], [0.803835, 4.35207, 3.543482], [3.45734, -0.133995, 2.91928], [1.017618, 7.262168, 3.985865], [3.50966, 2.522203, 3.646158], [1.088099, -0.588543, 4.523026], [3.010451, 5.84989, 4.537428], [9.21419, 2.608522, 14.116246], [3.225197, -2.771508, 14.53172], [8.844262, 5.30477, 13.432162], [1.869982, 0.787832, 13.798191], [9.518506, -2.389442, 12.825965], [2.142287, 3.723817, 13.110399], [9.170529, 0.506822, 12.108652], [2.217238, 6.489173, 12.163479], [9.232155, 3.398966, 11.365121], [2.436247, -1.212564, 11.889878], [9.230158, 6.177517, 10.505911], [2.264125, 1.720485, 10.974929], [9.307921, -1.532067, 10.134266], [2.343687, 4.520649, 10.192594], [9.222617, 1.360172, 9.341959], [2.264981, 7.513107, 9.545944], [9.4206, 4.13259, 8.461605], [2.361648, -0.285835, 9.069348], [9.084622, 7.222683, 7.856291], [2.336926, 2.340613, 8.148121], [9.360992, -0.505116, 7.357145], [2.379185, 5.615672, 7.528791], [9.606757, 2.036967, 6.024318], [1.927036, 8.307244, 6.737123], [9.597726, 5.190038, 5.988902], [2.772899, 0.631603, 5.932506], [8.276487, 8.488046, 5.171474], [2.522184, 3.579187, 5.767539], [3.688682, -0.054076, 15.004105], [5.851531, 6.041114, 14.881881], [2.918515, 2.761903, 15.825894], [5.669733, -1.585128, 15.63128], [3.313137, 5.562566, 16.438459], [5.510806, 1.120896, 16.462532], [3.204048, -2.10385, 17.238362], [5.413932, 3.970607, 16.873759], [3.178407, 0.607856, 17.993572], [5.575991, -3.746883, 17.591539], [3.094844, 3.464215, 18.537331], [5.489199, -0.992205, 18.453157], [3.243643, -4.210401, 19.243221], [5.41507, 1.877622, 19.153415], [5.629442, 3.608352, 0.590079], [8.005851, 9.677522, 0.150853], [5.642665, 6.450942, 1.218831], [8.061384, 1.835559, 0.826404], [5.702875, 9.3558, 1.763305], [7.733927, 4.63672, 1.920725], [5.904464, 1.725841, 2.760368], [7.953436, 7.686231, 2.326671], [5.306449, 4.615473, 3.406001], [8.016318, -0.182372, 3.061851], [5.65234, 7.466106, 3.951117], [8.363021, 2.393113, 3.389556], [5.564601, -0.399007, 4.631403], [7.622145, 5.94519, 4.498683], [4.594895, 2.60928, 14.110145], [7.842694, -2.762397, 14.525474], [4.19665, 5.297694, 13.446487], [6.51454, 0.775936, 13.783449], [4.903753, -2.390896, 12.833597], [6.780928, 3.741391, 13.074707], [4.531125, 0.513266, 12.093566], [6.872707, 6.488679, 12.147651], [4.580355, 3.413981, 11.359587], [7.067992, -1.186701, 11.833964], [4.597525, 6.175925, 10.538518], [6.887209, 1.73771, 10.991138], [4.682468, -1.506474, 10.150116], [6.994378, 4.461013, 10.130725], [4.71, 1.41455, 9.252099], [6.883175, 7.481372, 9.52335], [4.682705, 4.143855, 8.475561], [7.008802, -0.320701, 8.971796], [4.476092, 7.173068, 7.874798], [7.106147, 2.568619, 7.923448], [4.657899, -0.589518, 7.427052], [7.042204, 5.475565, 7.526029], [4.942081, 2.212369, 6.18183], [6.542374, 8.254882, 6.724948], [5.05337, 5.21366, 5.933563], [7.223281, 0.4968, 6.1034], [3.624596, 8.472488, 5.209916], [7.229853, 3.560219, 5.270881]]}}, {"cell": "Σ13(31-40) tilt boundary with one Br", "site": "interstitial, 8 neighbours at 2.45–2.69 Å and the next at 3.51", "energy_from_the_grain_eV": -0.766, "k_mesh": [4, 3, 2], "energy_eV": -283271.3998323317, "stress_GPa": [[-4.4094, -0.0364, -0.1386], [-0.0364, -1.3514, -0.202], [-0.1386, -0.202, -2.1212]], "total_site_moment_bohr_magnetons": 0.0, "start_made_by": "relaxation in the learned potential PET-MAD", "start_angstrom": {"symbols": ["Ti", "Ti", "Ti", "Ti", "Ti", "Ti", "Ti", "Ti", "Ti", "Ti", "Ti", "Ti", "Ti", "Ti", "Ti", "Ti", "Ti", "Ti", "Ti", "Ti", "Ti", "Ti", "Ti", "Ti", "Ti", "Ti", "Ti", "Ti", "Ti", "Ti", "Ti", "Ti", "Ti", "Ti", "Ti", "Ti", "Ti", "Ti", "Ti", "Ti", "Ti", "Ti", "Ti", "Ti", "Ti", "Ti", "Ti", "Ti", "Ti", "Ti", "Ti", "Ti", "Ti", "Ti", "Ti", "Ti", "Ti", "Ti", "Ti", "Ti", "Ti", "Ti", "Ti", "Ti", "Ti", "Ti", "Ti", "Ti", "Ti", "Ti", "Ti", "Ti", "Ti", "Ti", "Ti", "Ti", "Ti", "Ti", "Ti", "Ti", "Ti", "Ti", "Ti", "Ti", "Ti", "Ti", "Ti", "Ti", "Ti", "Ti", "Ti", "Ti", "Ti", "Ti", "Ti", "Ti", "Ti", "Ti", "Ti", "Ti", "Ti", "Ti", "Ti", "Ti", "Ti", "Ti", "Ti", "Ti", "Ti", "Ti", "Ti", "Ti", "Br"], "cell": [[9.2738, 0.0, 0.0], [0.0, 10.582654, 0.0], [2.086605, -4.938572, 19.524311]], "positions": [[8.286963, 0.030075, 15.044588], [10.50965, 6.100869, 14.926616], [7.626055, 2.909481, 15.77787], [10.305026, -1.556328, 15.539594], [8.02823, 5.7064, 16.419705], [10.257822, 1.22995, 16.427342], [7.966118, -2.009373, 17.205008], [10.151715, 4.116046, 17.12177], [7.906013, 0.799087, 17.919218], [10.275215, -3.660203, 17.707596], [7.83045, 3.669623, 18.557725], [10.215362, -0.844014, 18.403524], [7.966959, -4.097977, 19.315311], [10.234055, 2.054952, 19.128339], [1.169928, 3.651523, 0.515636], [3.466061, 9.80339, 0.305214], [1.181889, 6.579358, 1.205122], [3.567574, 2.047976, 1.010487], [1.11963, 9.378081, 1.943533], [3.485836, 4.947543, 1.583797], [1.294453, 1.61905, 2.679425], [3.453388, 7.745821, 2.366006], [1.149113, 4.504659, 3.148086], [3.407175, 0.039115, 3.133741], [1.051805, 7.244767, 4.04781], [3.792269, 2.849866, 3.692051], [0.901211, -0.416392, 4.648238], [3.138747, 5.711744, 4.404283], [9.802502, 3.032026, 14.398795], [3.182066, -2.625919, 14.471134], [8.833096, 5.428859, 13.405525], [2.05227, 0.739181, 13.694625], [9.525352, -2.376691, 12.816324], [2.198158, 3.851795, 12.813884], [9.255424, 0.269407, 11.995296], [2.15595, 6.552437, 12.112522], [9.185417, 3.364167, 11.347185], [2.361714, -1.284402, 11.674355], [9.151823, 6.089124, 10.517787], [2.133139, 1.719615, 10.973763], [9.245415, -1.726467, 10.054555], [2.249652, 4.452066, 10.076504], [9.122579, 1.256874, 9.375109], [2.158483, 7.33256, 9.372606], [9.222612, 4.040053, 8.516769], [2.24335, -0.381518, 9.024422], [9.030931, 6.921649, 7.731897], [2.22885, 2.3861, 8.101314], [9.223391, -0.783337, 7.39841], [2.289076, 5.295103, 7.318803], [9.263493, 1.931672, 6.420497], [1.889947, 8.135436, 6.737298], [9.450021, 4.868127, 5.814381], [2.560315, 0.393148, 6.107744], [8.175708, 8.398123, 5.090594], [2.159129, 3.059085, 5.39941], [3.593871, -0.015034, 15.337529], [5.858228, 6.138758, 14.940288], [2.986317, 2.87528, 15.989705], [5.653504, -1.650099, 15.777917], [3.378858, 5.720334, 16.486211], [5.596021, 1.212171, 16.414849], [3.282949, -2.0958, 17.283772], [5.494532, 4.093482, 16.875611], [3.279548, 0.773764, 18.059211], [5.670177, -3.711589, 17.740487], [3.243587, 3.674399, 18.658175], [5.569002, -0.881178, 18.449907], [3.309663, -4.105853, 19.347594], [5.599713, 2.049866, 19.09752], [5.818053, 3.686475, 0.454843], [8.081795, 9.788285, 0.333321], [5.813712, 6.581377, 1.149273], [8.186959, 2.07208, 1.002015], [5.748363, 9.382133, 1.917064], [8.12377, 4.946052, 1.581859], [5.933755, 1.627687, 2.668976], [8.080966, 7.749444, 2.387151], [5.791228, 4.506404, 3.124073], [8.038952, 0.039513, 3.128605], [5.689655, 7.240465, 4.029436], [8.433406, 2.84485, 3.702684], [5.546485, -0.422583, 4.636945], [7.777933, 5.70864, 4.410596], [4.462269, 2.657221, 14.114333], [7.763995, -2.62107, 14.424276], [4.14789, 5.413993, 13.476466], [6.0018, 0.315707, 13.774885], [4.90223, -2.340664, 12.832105], [6.588641, 3.974159, 13.110582], [4.399188, 0.451522, 11.863016], [6.824095, 6.534147, 12.085807], [4.519986, 3.328683, 11.334212], [6.981988, -1.303518, 11.636223], [4.488421, 6.092136, 10.587193], [6.71016, 1.668173, 10.952231], [4.599405, -1.708273, 10.036769], [6.8856, 4.455697, 10.163362], [4.487769, 1.294514, 9.286214], [6.774312, 7.302996, 9.38061], [4.604324, 4.068867, 8.497053], [6.877205, -0.387574, 8.991572], [4.392466, 6.913794, 7.734935], [6.876706, 2.38059, 8.140202], [4.562811, -0.80303, 7.380929], [6.93454, 5.287542, 7.336256], [4.635607, 1.944592, 6.400658], [6.521903, 8.125979, 6.738525], [4.820667, 4.880419, 5.805307], [7.188617, 0.392145, 6.113384], [3.541487, 8.393282, 5.078854], [6.802052, 3.069749, 5.406024], [7.892846, 1.957799, 13.270663]]}, "relaxed_by_dft_angstrom": {"symbols": ["Ti", "Ti", "Ti", "Ti", "Ti", "Ti", "Ti", "Ti", "Ti", "Ti", "Ti", "Ti", "Ti", "Ti", "Ti", "Ti", "Ti", "Ti", "Ti", "Ti", "Ti", "Ti", "Ti", "Ti", "Ti", "Ti", "Ti", "Ti", "Ti", "Ti", "Ti", "Ti", "Ti", "Ti", "Ti", "Ti", "Ti", "Ti", "Ti", "Ti", "Ti", "Ti", "Ti", "Ti", "Ti", "Ti", "Ti", "Ti", "Ti", "Ti", "Ti", "Ti", "Ti", "Ti", "Ti", "Ti", "Ti", "Ti", "Ti", "Ti", "Ti", "Ti", "Ti", "Ti", "Ti", "Ti", "Ti", "Ti", "Ti", "Ti", "Ti", "Ti", "Ti", "Ti", "Ti", "Ti", "Ti", "Ti", "Ti", "Ti", "Ti", "Ti", "Ti", "Ti", "Ti", "Ti", "Ti", "Ti", "Ti", "Ti", "Ti", "Ti", "Ti", "Ti", "Ti", "Ti", "Ti", "Ti", "Ti", "Ti", "Ti", "Ti", "Ti", "Ti", "Ti", "Ti", "Ti", "Ti", "Ti", "Ti", "Ti", "Ti", "Br"], "cell": [[9.2738, 0.0, 0.0], [0.0, 10.582654, 0.0], [2.086605, -4.938572, 19.524311]], "positions": [[8.301394, 0.05269, 15.030903], [10.510555, 6.165508, 14.912164], [7.579256, 2.88261, 15.745123], [10.333592, -1.519455, 15.583335], [7.991977, 5.673011, 16.392325], [10.254895, 1.250903, 16.440274], [7.961677, -2.010725, 17.191872], [10.131519, 4.118881, 17.046861], [7.908381, 0.790008, 17.941407], [10.253271, -3.654464, 17.697661], [7.826698, 3.666081, 18.540216], [10.227344, -0.849467, 18.410063], [7.956421, -4.096442, 19.309163], [10.230502, 2.065559, 19.136244], [1.17304, 3.658906, 0.519722], [3.457505, 9.809063, 0.288876], [1.181361, 6.592276, 1.214737], [3.57212, 2.054198, 1.006694], [1.103829, 9.391854, 1.93695], [3.490621, 4.946694, 1.574887], [1.293095, 1.630119, 2.682191], [3.447803, 7.756922, 2.374108], [1.151151, 4.513798, 3.150143], [3.400985, 0.039736, 3.125113], [1.049675, 7.252964, 4.067074], [3.78667, 2.844229, 3.686894], [0.90174, -0.421231, 4.64633], [3.148881, 5.709537, 4.391021], [9.87638, 2.916348, 14.382742], [3.164513, -2.578823, 14.475107], [8.822385, 5.365094, 13.478114], [2.090827, 0.702432, 13.666963], [9.579105, -2.409004, 12.835419], [2.191419, 3.938422, 12.761355], [9.255755, 0.271914, 12.08563], [2.172615, 6.567013, 12.116184], [9.171788, 3.402719, 11.345553], [2.364983, -1.277045, 11.621824], [9.177582, 6.067955, 10.513249], [2.136011, 1.715336, 11.002306], [9.223887, -1.709252, 10.068633], [2.262479, 4.423133, 10.019765], [9.168931, 1.244592, 9.386859], [2.152102, 7.332183, 9.369139], [9.229481, 4.034244, 8.501655], [2.248664, -0.400631, 8.979019], [9.039163, 6.918166, 7.743984], [2.236225, 2.388833, 8.074355], [9.202894, -0.789959, 7.409702], [2.298121, 5.294484, 7.308319], [9.27199, 1.920233, 6.411228], [1.905069, 8.13035, 6.744891], [9.447224, 4.865389, 5.815432], [2.563684, 0.382787, 6.100208], [8.177513, 8.389176, 5.105367], [2.162247, 3.050297, 5.387863], [3.59506, 0.009736, 15.337538], [5.823491, 6.169421, 14.922202], [2.976492, 2.909942, 15.974667], [5.672834, -1.635337, 15.689293], [3.346575, 5.738731, 16.537147], [5.570795, 1.218606, 16.429333], [3.303865, -2.072157, 17.282858], [5.467016, 4.088141, 16.868419], [3.272143, 0.781605, 18.072625], [5.663272, -3.69835, 17.726513], [3.230736, 3.679649, 18.641869], [5.574191, -0.86973, 18.431194], [3.299436, -4.085925, 19.352085], [5.591226, 2.053269, 19.099814], [5.819569, 3.67806, 0.451195], [8.075061, 9.795906, 0.311899], [5.809843, 6.588528, 1.153458], [8.186156, 2.067673, 1.012251], [5.739286, 9.380725, 1.907084], [8.121512, 4.950462, 1.57675], [5.93221, 1.623988, 2.668252], [8.076315, 7.751222, 2.395756], [5.797319, 4.498417, 3.123479], [8.036075, 0.038927, 3.130899], [5.690741, 7.237571, 4.03617], [8.424049, 2.846381, 3.703038], [5.545975, -0.431764, 4.625402], [7.775919, 5.698366, 4.409092], [4.422869, 2.650517, 14.092607], [7.814426, -2.63978, 14.438409], [4.060681, 5.452455, 13.579186], [6.028844, 0.477175, 13.801571], [4.88385, -2.377622, 12.82742], [6.511099, 4.011006, 13.155024], [4.4246, 0.386496, 11.914452], [6.836906, 6.502755, 12.072296], [4.531766, 3.29837, 11.307197], [6.984753, -1.284676, 11.754534], [4.474585, 6.042954, 10.5922], [6.729946, 1.634976, 10.935496], [4.6004, -1.74346, 10.042742], [6.87769, 4.471491, 10.126397], [4.480961, 1.273318, 9.275506], [6.786651, 7.302983, 9.417742], [4.630635, 4.032404, 8.452655], [6.866379, -0.388518, 9.016018], [4.409519, 6.889826, 7.772355], [6.89287, 2.345041, 8.147372], [4.57723, -0.809272, 7.37904], [6.941635, 5.294413, 7.33328], [4.648354, 1.928731, 6.393734], [6.534377, 8.124636, 6.760574], [4.818028, 4.88167, 5.799799], [7.188016, 0.383617, 6.106618], [3.550162, 8.381558, 5.086552], [6.803127, 3.071059, 5.421861], [7.912043, 1.985925, 13.251274]]}}, {"cell": "Σ13(31-40) tilt boundary with one Br", "site": "in place of one Ti, 0.6 Å from site 3, 9 neighbours at 2.50–2.92 Å and the next at 3.35", "energy_from_the_grain_eV": -0.71, "k_mesh": [4, 3, 2], "energy_eV": -280767.03133310156, "stress_GPa": [[-3.1155, 0.1751, 0.0208], [0.1751, -0.151, -0.052], [0.0208, -0.052, -1.4283]], "total_site_moment_bohr_magnetons": 0.0, "start_made_by": "relaxation in the learned potential PET-MAD", "start_angstrom": {"symbols": ["Ti", "Ti", "Ti", "Ti", "Ti", "Ti", "Ti", "Ti", "Ti", "Ti", "Ti", "Ti", "Ti", "Ti", "Ti", "Ti", "Ti", "Ti", "Ti", "Ti", "Ti", "Ti", "Ti", "Ti", "Ti", "Ti", "Ti", "Ti", "Ti", "Ti", "Ti", "Ti", "Ti", "Ti", "Ti", "Ti", "Ti", "Ti", "Ti", "Ti", "Ti", "Ti", "Ti", "Ti", "Ti", "Ti", "Ti", "Ti", "Ti", "Ti", "Ti", "Ti", "Ti", "Ti", "Ti", "Ti", "Ti", "Ti", "Ti", "Ti", "Ti", "Ti", "Ti", "Ti", "Ti", "Ti", "Ti", "Ti", "Ti", "Ti", "Ti", "Ti", "Ti", "Ti", "Ti", "Ti", "Ti", "Ti", "Ti", "Ti", "Ti", "Ti", "Ti", "Ti", "Ti", "Ti", "Br", "Ti", "Ti", "Ti", "Ti", "Ti", "Ti", "Ti", "Ti", "Ti", "Ti", "Ti", "Ti", "Ti", "Ti", "Ti", "Ti", "Ti", "Ti", "Ti", "Ti", "Ti", "Ti", "Ti", "Ti", "Ti"], "cell": [[9.2738, 0.0, 0.0], [0.0, 10.582654, 0.0], [2.086605, -4.938572, 19.524311]], "positions": [[8.195235, 0.016486, 15.146378], [10.360399, 6.287358, 15.072397], [7.519366, 2.907269, 15.796813], [10.33039, -1.409839, 15.507413], [7.894496, 5.681782, 16.481035], [10.229814, 1.252568, 16.440247], [7.935768, -2.039262, 17.180246], [10.062691, 4.103957, 16.860094], [7.890952, 0.788217, 17.976305], [10.234227, -3.667971, 17.75703], [7.840131, 3.63592, 18.583059], [10.193955, -0.837351, 18.409095], [7.910189, -4.096986, 19.336038], [10.205416, 2.026615, 19.108816], [1.158288, 3.662503, 0.460345], [3.433055, 9.792055, 0.28257], [1.163229, 6.554236, 1.178861], [3.548485, 2.068219, 1.030734], [1.107656, 9.371901, 1.923448], [3.478399, 4.934667, 1.566912], [1.302111, 1.619837, 2.697392], [3.442672, 7.73842, 2.364327], [1.165636, 4.476582, 3.13781], [3.413675, 0.023589, 3.117987], [1.053917, 7.226759, 4.022719], [3.803257, 2.827545, 3.727405], [0.913611, -0.438209, 4.654181], [3.14991, 5.696391, 4.411488], [9.264882, 2.696936, 14.130447], [3.114892, -2.62073, 14.462242], [8.819933, 5.335312, 13.506583], [1.978733, 0.983668, 13.704107], [9.483851, -2.423138, 12.855072], [2.19094, 4.039885, 13.285318], [9.086255, 0.448258, 12.213054], [2.231711, 6.558004, 12.077456], [9.252933, 3.38554, 11.455541], [2.337678, -1.194262, 11.832445], [9.180365, 6.098826, 10.526091], [2.16833, 1.708651, 11.03724], [9.243715, -1.653336, 10.184419], [2.250651, 4.485102, 10.066726], [9.177421, 1.261497, 9.41441], [2.163955, 7.365086, 9.416142], [9.259243, 3.999356, 8.50384], [2.269437, -0.399732, 9.047351], [9.055524, 6.909656, 7.756563], [2.272273, 2.344581, 8.1648], [9.231687, -0.818368, 7.459235], [2.310821, 5.289879, 7.362872], [9.290756, 1.901261, 6.457471], [1.884825, 8.118822, 6.720509], [9.467268, 4.867919, 5.81683], [2.574594, 0.375908, 6.116088], [8.200992, 8.385738, 5.098931], [2.176137, 3.064218, 5.44767], [3.639653, 0.051639, 15.103039], [5.676238, 6.065491, 14.987198], [2.987922, 2.887304, 15.883414], [5.639791, -1.584291, 15.559996], [3.244805, 5.696466, 16.62078], [5.592853, 1.222682, 16.411439], [3.245032, -2.040834, 17.188884], [5.450281, 4.119364, 17.033595], [3.261049, 0.760373, 17.97925], [5.613791, -3.637008, 17.686535], [3.162772, 3.63592, 18.617676], [5.563864, -0.873531, 18.392047], [3.301199, -4.079024, 19.348157], [5.562609, 2.047039, 19.10752], [5.802248, 3.657918, 0.448693], [8.075166, 9.807663, 0.272121], [5.802791, 6.565576, 1.163574], [8.176552, 2.0566, 1.024159], [5.746998, 9.374342, 1.904011], [8.111626, 4.929764, 1.596891], [5.940012, 1.619817, 2.691661], [8.07919, 7.746554, 2.361661], [5.789628, 4.48165, 3.132191], [8.049809, 0.020851, 3.118655], [5.696621, 7.23347, 4.017094], [8.444909, 2.8264, 3.732467], [5.55474, -0.442296, 4.642231], [7.779628, 5.695255, 4.422054], [4.580708, 2.733228, 14.139144], [7.731479, -2.724004, 14.457051], [4.575734, 5.280371, 12.851923], [6.491737, 0.840671, 13.744752], [4.834479, -2.388872, 12.83279], [6.857437, 3.696458, 12.99862], [4.464745, 0.429607, 12.119079], [6.909235, 6.570361, 12.062361], [4.531049, 3.232232, 11.258805], [6.962715, -1.20554, 11.826753], [4.541548, 6.058931, 10.373697], [6.841877, 1.679626, 10.995835], [4.608897, -1.72112, 10.141228], [6.966066, 4.413793, 10.097253], [4.53291, 1.195362, 9.382372], [6.822874, 7.340992, 9.391398], [4.628618, 3.982962, 8.479596], [6.916264, -0.414175, 9.026985], [4.403422, 6.931575, 7.724882], [6.904763, 2.334774, 8.141451], [4.593669, -0.820331, 7.431054], [6.93674, 5.280208, 7.378275], [4.65308, 1.894778, 6.428535], [6.534848, 8.110767, 6.718313], [4.836909, 4.868709, 5.801767], [7.21444, 0.368269, 6.111305], [3.550443, 8.390874, 5.085362], [6.813285, 3.061028, 5.439065]]}, "relaxed_by_dft_angstrom": {"symbols": ["Ti", "Ti", "Ti", "Ti", "Ti", "Ti", "Ti", "Ti", "Ti", "Ti", "Ti", "Ti", "Ti", "Ti", "Ti", "Ti", "Ti", "Ti", "Ti", "Ti", "Ti", "Ti", "Ti", "Ti", "Ti", "Ti", "Ti", "Ti", "Ti", "Ti", "Ti", "Ti", "Ti", "Ti", "Ti", "Ti", "Ti", "Ti", "Ti", "Ti", "Ti", "Ti", "Ti", "Ti", "Ti", "Ti", "Ti", "Ti", "Ti", "Ti", "Ti", "Ti", "Ti", "Ti", "Ti", "Ti", "Ti", "Ti", "Ti", "Ti", "Ti", "Ti", "Ti", "Ti", "Ti", "Ti", "Ti", "Ti", "Ti", "Ti", "Ti", "Ti", "Ti", "Ti", "Ti", "Ti", "Ti", "Ti", "Ti", "Ti", "Ti", "Ti", "Ti", "Ti", "Ti", "Ti", "Br", "Ti", "Ti", "Ti", "Ti", "Ti", "Ti", "Ti", "Ti", "Ti", "Ti", "Ti", "Ti", "Ti", "Ti", "Ti", "Ti", "Ti", "Ti", "Ti", "Ti", "Ti", "Ti", "Ti", "Ti", "Ti"], "cell": [[9.2738, 0.0, 0.0], [0.0, 10.582654, 0.0], [2.086605, -4.938572, 19.524311]], "positions": [[8.206737, 0.02271, 15.109217], [10.370254, 6.309177, 15.080005], [7.525648, 2.902266, 15.800264], [10.337355, -1.395896, 15.508077], [7.919461, 5.690468, 16.488318], [10.207042, 1.252523, 16.425611], [7.951233, -2.047467, 17.177944], [10.064713, 4.086248, 16.823367], [7.889724, 0.772608, 17.977611], [10.24706, -3.69884, 17.758244], [7.851607, 3.639272, 18.579039], [10.199276, -0.854183, 18.407376], [7.908648, -4.096147, 19.340073], [10.210084, 2.028799, 19.095242], [1.152741, 3.650185, 0.463853], [3.432883, 9.781951, 0.293339], [1.160606, 6.561772, 1.165563], [3.552912, 2.068418, 1.04247], [1.091461, 9.369149, 1.920763], [3.471341, 4.937335, 1.5631], [1.292354, 1.618037, 2.69703], [3.434325, 7.739688, 2.3686], [1.158724, 4.482547, 3.128658], [3.402329, 0.022111, 3.118193], [1.041167, 7.219929, 4.014738], [3.792659, 2.830378, 3.730442], [0.914016, -0.443428, 4.655667], [3.134563, 5.696664, 4.419848], [9.240097, 2.662497, 14.085012], [3.100807, -2.619693, 14.433251], [8.850512, 5.348653, 13.475607], [1.967721, 0.960611, 13.720535], [9.517581, -2.411595, 12.879616], [2.202678, 4.055526, 13.379036], [9.105814, 0.429942, 12.20714], [2.125158, 6.56578, 12.039203], [9.280396, 3.400469, 11.444136], [2.352212, -1.2002, 11.85065], [9.153089, 6.082582, 10.48382], [2.175046, 1.698409, 11.054101], [9.249902, -1.671571, 10.191365], [2.258389, 4.498185, 10.045016], [9.18138, 1.259725, 9.407905], [2.142681, 7.372876, 9.397647], [9.264806, 3.987311, 8.47956], [2.273961, -0.394946, 9.064656], [9.042965, 6.914316, 7.729213], [2.274656, 2.34543, 8.161709], [9.23094, -0.820726, 7.470599], [2.304153, 5.289913, 7.348952], [9.296229, 1.896616, 6.444806], [1.868752, 8.114026, 6.710817], [9.465728, 4.865793, 5.802774], [2.571505, 0.366812, 6.129216], [8.199472, 8.388479, 5.100179], [2.17459, 3.061056, 5.444928], [3.650951, 0.057605, 15.089527], [5.713435, 6.048415, 14.986318], [3.024129, 2.851922, 15.921173], [5.655468, -1.582532, 15.593244], [3.263966, 5.672735, 16.579363], [5.589781, 1.210317, 16.421263], [3.245855, -2.079962, 17.169442], [5.470793, 4.13514, 17.007101], [3.25992, 0.739463, 17.967101], [5.62617, -3.656432, 17.696662], [3.165546, 3.652784, 18.599247], [5.556728, -0.89583, 18.401462], [3.30868, -4.086128, 19.351762], [5.558774, 2.048619, 19.093236], [5.801201, 3.656357, 0.452562], [8.069477, 9.806122, 0.278989], [5.796634, 6.572558, 1.153651], [8.177564, 2.052612, 1.024332], [5.737329, 9.375866, 1.910765], [8.106446, 4.936434, 1.585603], [5.932476, 1.618873, 2.698902], [8.069074, 7.741095, 2.358576], [5.782804, 4.484776, 3.123858], [8.040116, 0.019641, 3.127051], [5.685878, 7.22696, 4.012618], [8.433644, 2.83322, 3.726169], [5.55144, -0.447487, 4.646551], [7.759725, 5.692021, 4.429378], [4.610073, 2.78914, 14.151915], [7.716161, -2.737313, 14.431524], [4.497487, 5.323796, 12.924803], [6.4854, 0.862911, 13.758834], [4.888423, -2.363546, 12.88949], [6.837664, 3.778543, 13.004685], [4.483071, 0.44863, 12.125579], [6.92389, 6.58597, 12.047029], [4.54128, 3.240715, 11.289765], [6.983118, -1.19556, 11.846026], [4.525623, 6.051663, 10.41029], [6.867036, 1.710332, 11.012563], [4.628193, -1.726002, 10.172338], [6.959897, 4.406774, 10.080148], [4.535779, 1.210223, 9.394205], [6.810723, 7.340096, 9.376573], [4.631238, 3.980227, 8.462552], [6.918804, -0.404484, 9.053164], [4.390074, 6.936822, 7.713649], [6.909733, 2.33166, 8.132209], [4.600831, -0.819417, 7.453053], [6.939335, 5.278719, 7.374852], [4.655505, 1.891406, 6.42916], [6.522828, 8.105966, 6.715635], [4.839408, 4.868778, 5.799845], [7.215575, 0.362594, 6.114899], [3.554854, 8.39172, 5.098413], [6.810337, 3.056409, 5.43404]]}}, {"cell": "clean (10-11) twin boundary", "k_mesh": [4, 6, 1], "energy_eV": -210366.14538684112, "stress_GPa": [[1.9174, 0.0083, -0.1148], [0.0083, -0.379, 0.297], [-0.1148, 0.297, -0.4918]], "total_site_moment_bohr_magnetons": 0.0, "start_made_by": "relaxation in the learned potential PET-MAD", "start_angstrom": {"symbols": ["Ti", "Ti", "Ti", "Ti", "Ti", "Ti", "Ti", "Ti", "Ti", "Ti", "Ti", "Ti", "Ti", "Ti", "Ti", "Ti", "Ti", "Ti", "Ti", "Ti", "Ti", "Ti", "Ti", "Ti", "Ti", "Ti", "Ti", "Ti", "Ti", "Ti", "Ti", "Ti", "Ti", "Ti", "Ti", "Ti", "Ti", "Ti", "Ti", "Ti", "Ti", "Ti", "Ti", "Ti", "Ti", "Ti", "Ti", "Ti", "Ti", "Ti", "Ti", "Ti", "Ti", "Ti", "Ti", "Ti", "Ti", "Ti", "Ti", "Ti", "Ti", "Ti", "Ti", "Ti", "Ti", "Ti", "Ti", "Ti", "Ti", "Ti", "Ti", "Ti", "Ti", "Ti", "Ti", "Ti", "Ti", "Ti", "Ti", "Ti", "Ti", "Ti", "Ti", "Ti"], "cell": [[8.8053, -0.0, 0.0], [-1.46755, 5.287906, 0.0], [-0.073378, 0.969449, 31.313173]], "positions": [[3.486124, 5.436102, 23.640529], [3.490704, 1.723911, 25.576501], [2.013436, 4.234139, 25.853377], [0.542851, 2.951038, 27.968863], [3.483304, 5.728514, 27.950425], [2.016021, 4.259084, 30.094539], [0.551189, 1.717879, 30.318815], [3.560421, 4.540173, 1.024664], [2.095589, 1.998968, 1.24894], [0.628306, 0.529538, 3.393053], [3.568759, 3.307015, 3.374616], [2.098174, 2.023913, 5.490102], [3.556006, 4.534141, 5.766978], [0.625486, 0.82195, 7.702949], [2.029194, 2.969499, 23.308551], [0.556047, 1.35005, 21.420337], [3.504996, 4.187497, 21.060325], [2.030999, 2.549173, 19.199311], [2.048123, 5.394744, 18.825165], [3.50841, 3.748591, 16.974285], [2.059592, 1.309107, 16.595718], [2.052018, 4.948945, 14.74776], [0.6032, 2.509461, 14.369194], [2.063487, 0.863308, 12.518314], [2.080611, 3.708879, 12.144168], [0.606614, 2.070555, 10.283154], [3.555563, 4.908002, 9.923141], [2.082416, 3.288553, 8.034928], [6.421224, 5.436102, 23.640529], [6.425804, 1.723911, 25.576501], [4.948536, 4.234139, 25.853377], [3.477951, 2.951038, 27.968863], [6.418404, 5.728514, 27.950425], [4.951121, 4.259084, 30.094539], [3.486289, 1.717879, 30.318815], [6.495521, 4.540173, 1.024664], [5.030689, 1.998968, 1.24894], [3.563406, 0.529538, 3.393053], [6.503859, 3.307015, 3.374616], [5.033274, 2.023913, 5.490102], [6.491106, 4.534141, 5.766978], [3.560586, 0.82195, 7.702949], [4.964294, 2.969499, 23.308551], [3.491147, 1.35005, 21.420337], [6.440096, 4.187497, 21.060325], [4.966099, 2.549173, 19.199311], [4.983223, 5.394744, 18.825165], [6.44351, 3.748591, 16.974285], [4.994692, 1.309107, 16.595718], [4.987118, 4.948945, 14.74776], [3.5383, 2.509461, 14.369194], [4.998587, 0.863308, 12.518314], [5.015711, 3.708879, 12.144168], [3.541714, 2.070555, 10.283154], [6.490663, 4.908002, 9.923141], [5.017516, 3.288553, 8.034928], [0.551024, 5.436102, 23.640529], [0.555604, 1.723911, 25.576501], [-0.921664, 4.234139, 25.853377], [6.413051, 2.951038, 27.968863], [0.548204, 5.728514, 27.950425], [-0.919079, 4.259084, 30.094539], [6.421389, 1.717879, 30.318815], [0.625321, 4.540173, 1.024664], [7.965789, 1.998968, 1.24894], [6.498506, 0.529538, 3.393053], [0.633659, 3.307015, 3.374616], [7.968374, 2.023913, 5.490102], [0.620906, 4.534141, 5.766978], [6.495686, 0.82195, 7.702949], [7.899394, 2.969499, 23.308551], [6.426247, 1.35005, 21.420337], [0.569896, 4.187497, 21.060325], [7.901199, 2.549173, 19.199311], [-0.886977, 5.394744, 18.825165], [0.57331, 3.748591, 16.974285], [7.929792, 1.309107, 16.595718], [-0.883082, 4.948945, 14.74776], [6.4734, 2.509461, 14.369194], [7.933687, 0.863308, 12.518314], [-0.854489, 3.708879, 12.144168], [6.476814, 2.070555, 10.283154], [0.620463, 4.908002, 9.923141], [-0.852684, 3.288553, 8.034928]]}, "relaxed_by_dft_angstrom": {"symbols": ["Ti", "Ti", "Ti", "Ti", "Ti", "Ti", "Ti", "Ti", "Ti", "Ti", "Ti", "Ti", "Ti", "Ti", "Ti", "Ti", "Ti", "Ti", "Ti", "Ti", "Ti", "Ti", "Ti", "Ti", "Ti", "Ti", "Ti", "Ti", "Ti", "Ti", "Ti", "Ti", "Ti", "Ti", "Ti", "Ti", "Ti", "Ti", "Ti", "Ti", "Ti", "Ti", "Ti", "Ti", "Ti", "Ti", "Ti", "Ti", "Ti", "Ti", "Ti", "Ti", "Ti", "Ti", "Ti", "Ti", "Ti", "Ti", "Ti", "Ti", "Ti", "Ti", "Ti", "Ti", "Ti", "Ti", "Ti", "Ti", "Ti", "Ti", "Ti", "Ti", "Ti", "Ti", "Ti", "Ti", "Ti", "Ti", "Ti", "Ti", "Ti", "Ti", "Ti", "Ti"], "cell": [[8.8053, 0.0, 0.0], [-1.46755, 5.287906, 0.0], [-0.073378, 0.969449, 31.313173]], "positions": [[3.495286, 5.414456, 23.63594], [3.494652, 1.707471, 25.536297], [2.023453, 4.215751, 25.852533], [0.554068, 2.956346, 27.962268], [3.489871, 5.748814, 27.931642], [2.02027, 4.261156, 30.074581], [0.552258, 1.728696, 30.354635], [3.559352, 4.529356, 0.988843], [2.09134, 1.996896, 1.268897], [0.621739, 0.509238, 3.411836], [3.557542, 3.301706, 3.381211], [2.088157, 2.042301, 5.490946], [3.552058, 4.550581, 5.807181], [0.616324, 0.843596, 7.707539], [2.031868, 2.946477, 23.2965], [0.565775, 1.336462, 21.414758], [3.506016, 4.17412, 21.056302], [2.039961, 2.541914, 19.194436], [2.046486, 5.387071, 18.822816], [3.515363, 3.746804, 16.9704], [2.055124, 1.305577, 16.597514], [2.056486, 4.952475, 14.745965], [0.596247, 2.511248, 14.373079], [2.065124, 0.870981, 12.520663], [2.071649, 3.716138, 12.149042], [0.605594, 2.083932, 10.287177], [3.545835, 4.92159, 9.92872], [2.079742, 3.311575, 8.046978], [6.430386, 5.414456, 23.63594], [6.429752, 1.707471, 25.536297], [4.958553, 4.215751, 25.852533], [3.489168, 2.956346, 27.962268], [6.424971, 5.748814, 27.931642], [4.95537, 4.261156, 30.074581], [3.487358, 1.728696, 30.354635], [6.494452, 4.529356, 0.988843], [5.02644, 1.996896, 1.268897], [3.556839, 0.509238, 3.411836], [6.492642, 3.301706, 3.381211], [5.023257, 2.042301, 5.490946], [6.487158, 4.550581, 5.807181], [3.551424, 0.843596, 7.707539], [4.966968, 2.946477, 23.2965], [3.500875, 1.336462, 21.414758], [6.441116, 4.17412, 21.056302], [4.975061, 2.541914, 19.194436], [4.981586, 5.387071, 18.822816], [6.450463, 3.746804, 16.9704], [4.990224, 1.305577, 16.597514], [4.991586, 4.952475, 14.745965], [3.531347, 2.511248, 14.373079], [5.000224, 0.870981, 12.520663], [5.006749, 3.716138, 12.149042], [3.540694, 2.083932, 10.287177], [6.480935, 4.92159, 9.92872], [5.014842, 3.311575, 8.046978], [0.560186, 5.414456, 23.63594], [0.559552, 1.707471, 25.536297], [-0.911647, 4.215751, 25.852533], [6.424268, 2.956346, 27.962268], [0.554771, 5.748814, 27.931642], [-0.91483, 4.261156, 30.074581], [6.422458, 1.728696, 30.354635], [0.624252, 4.529356, 0.988843], [7.96154, 1.996896, 1.268897], [6.491939, 0.509238, 3.411836], [0.622442, 3.301706, 3.381211], [7.958357, 2.042301, 5.490946], [0.616958, 4.550581, 5.807181], [6.486524, 0.843596, 7.707539], [7.902068, 2.946477, 23.2965], [6.435975, 1.336462, 21.414758], [0.570916, 4.17412, 21.056302], [7.910161, 2.541914, 19.194436], [-0.888614, 5.387071, 18.822816], [0.580263, 3.746804, 16.9704], [7.925324, 1.305577, 16.597514], [-0.878614, 4.952475, 14.745965], [6.466447, 2.511248, 14.373079], [7.935324, 0.870981, 12.520663], [-0.863451, 3.716138, 12.149042], [6.475794, 2.083932, 10.287177], [0.610735, 4.92159, 9.92872], [-0.855358, 3.311575, 8.046978]]}}, {"cell": "(10-11) twin boundary with one Br", "site": "in place of one Ti, 0.5 Å from site 3, with like sites only 2.87 Å apart, 9 neighbours at 2.58–2.93 Å and the next at 3.35", "energy_from_the_grain_eV": -0.764, "k_mesh": [4, 6, 1], "energy_eV": -210654.329850751, "stress_GPa": [[2.0034, 0.1925, -0.1257], [0.1925, -0.273, -0.1153], [-0.1257, -0.1153, -0.7527]], "total_site_moment_bohr_magnetons": 0.0, "start_made_by": "relaxation in the learned potential PET-MAD", "start_angstrom": {"symbols": ["Ti", "Ti", "Ti", "Ti", "Ti", "Ti", "Ti", "Ti", "Ti", "Ti", "Ti", "Ti", "Ti", "Ti", "Ti", "Ti", "Ti", "Ti", "Ti", "Ti", "Ti", "Ti", "Ti", "Ti", "Ti", "Ti", "Ti", "Ti", "Ti", "Ti", "Ti", "Ti", "Ti", "Ti", "Ti", "Br", "Ti", "Ti", "Ti", "Ti", "Ti", "Ti", "Ti", "Ti", "Ti", "Ti", "Ti", "Ti", "Ti", "Ti", "Ti", "Ti", "Ti", "Ti", "Ti", "Ti", "Ti", "Ti", "Ti", "Ti", "Ti", "Ti", "Ti", "Ti", "Ti", "Ti", "Ti", "Ti", "Ti", "Ti", "Ti", "Ti", "Ti", "Ti", "Ti", "Ti", "Ti", "Ti", "Ti", "Ti", "Ti", "Ti", "Ti", "Ti"], "cell": [[8.8053, 0.0, 0.0], [-1.46755, 5.287906, 0.0], [-0.073378, 0.969449, 31.313173]], "positions": [[3.481237, 5.368276, 23.635285], [3.48069, 1.642013, 25.53884], [2.013724, 4.149773, 25.852315], [0.545877, 2.896953, 27.941702], [3.510928, 5.638608, 27.912893], [2.023666, 4.196375, 30.010698], [0.64408, 1.66033, 30.302629], [3.729247, 4.578255, 1.174562], [2.006388, 2.08201, 1.288801], [0.778947, 0.553359, 3.625732], [3.628477, 3.26531, 3.439911], [2.155283, 2.132046, 5.548109], [3.56897, 4.656004, 5.840159], [0.616304, 0.936646, 7.693341], [2.031116, 2.901221, 23.297209], [0.562967, 1.308434, 21.410175], [3.504764, 4.149516, 21.059021], [2.03956, 2.534346, 19.191088], [2.051531, 5.381065, 18.823282], [3.51852, 3.757903, 16.969602], [2.063775, 1.318696, 16.600888], [2.064343, 4.980954, 14.752477], [0.609396, 2.543225, 14.381258], [2.074599, 0.916165, 12.530654], [2.085626, 3.769041, 12.159083], [0.623564, 2.144938, 10.299931], [3.579161, 4.984951, 9.957284], [2.122642, 3.371165, 8.097027], [6.418492, 5.370568, 23.620902], [6.419729, 1.640471, 25.509911], [4.949182, 4.147142, 25.863364], [3.452271, 2.795086, 28.038391], [6.430715, 5.724095, 27.885021], [4.87376, 4.130083, 29.937777], [3.463517, 1.654538, 30.597248], [6.440416, 4.315401, 0.478419], [5.058148, 1.965977, 1.300365], [3.54558, 0.43784, 3.290472], [6.471313, 3.716242, 3.07471], [4.971036, 2.159272, 5.527956], [6.497574, 4.596931, 5.807122], [3.59471, 0.918412, 7.776991], [4.958249, 2.90128, 23.299944], [3.4979, 1.312638, 21.407032], [6.43443, 4.14984, 21.048828], [4.971774, 2.535716, 19.189454], [4.982524, 5.382022, 18.824257], [6.455081, 3.758046, 16.976098], [4.998292, 1.318997, 16.600761], [5.002534, 4.981489, 14.755995], [3.544447, 2.543148, 14.377202], [5.022434, 0.91707, 12.539108], [5.033766, 3.764211, 12.169501], [3.56767, 2.144956, 10.331553], [6.501096, 4.995034, 9.940289], [5.037949, 3.403671, 8.063886], [0.560653, 5.368208, 23.625431], [0.554249, 1.646713, 25.49909], [-0.928168, 4.160303, 25.804128], [6.428211, 2.936348, 27.929838], [0.489391, 5.642603, 27.920792], [-0.85374, 4.013263, 30.117236], [6.314535, 1.68276, 30.281774], [0.355203, 4.554591, 1.171055], [8.028811, 1.470172, 1.473235], [6.344506, 0.816451, 3.549859], [0.545587, 3.288416, 3.420257], [7.972889, 2.171318, 5.495162], [0.687866, 4.612187, 5.920289], [6.520404, 0.940421, 7.691159], [7.894651, 2.905793, 23.269337], [6.425425, 1.310463, 21.409661], [0.574192, 4.150539, 21.050556], [7.90953, 2.533515, 19.197124], [-0.884132, 5.381535, 18.824801], [0.582439, 3.757903, 16.972518], [7.935266, 1.318341, 16.606271], [-0.87156, 4.982659, 14.750152], [6.483123, 2.542151, 14.388201], [7.946208, 0.921047, 12.527734], [-0.846593, 3.766842, 12.156358], [6.489051, 2.151972, 10.289253], [0.62852, 4.989521, 9.934278], [-0.841987, 3.390033, 8.065865]]}, "relaxed_by_dft_angstrom": {"symbols": ["Ti", "Ti", "Ti", "Ti", "Ti", "Ti", "Ti", "Ti", "Ti", "Ti", "Ti", "Ti", "Ti", "Ti", "Ti", "Ti", "Ti", "Ti", "Ti", "Ti", "Ti", "Ti", "Ti", "Ti", "Ti", "Ti", "Ti", "Ti", "Ti", "Ti", "Ti", "Ti", "Ti", "Ti", "Ti", "Br", "Ti", "Ti", "Ti", "Ti", "Ti", "Ti", "Ti", "Ti", "Ti", "Ti", "Ti", "Ti", "Ti", "Ti", "Ti", "Ti", "Ti", "Ti", "Ti", "Ti", "Ti", "Ti", "Ti", "Ti", "Ti", "Ti", "Ti", "Ti", "Ti", "Ti", "Ti", "Ti", "Ti", "Ti", "Ti", "Ti", "Ti", "Ti", "Ti", "Ti", "Ti", "Ti", "Ti", "Ti", "Ti", "Ti", "Ti", "Ti"], "cell": [[8.8053, 0.0, 0.0], [-1.46755, 5.287906, 0.0], [-0.073378, 0.969449, 31.313173]], "positions": [[3.49292, 5.347386, 23.640355], [3.493912, 1.650186, 25.529637], [2.022997, 4.152352, 25.885365], [0.524848, 2.891784, 27.952988], [3.552491, 5.628653, 27.889244], [2.054628, 4.180373, 29.957402], [0.661654, 1.674133, 30.288798], [3.740841, 4.610679, 1.235315], [1.978849, 2.144427, 1.222507], [0.736388, 0.600315, 3.625136], [3.609993, 3.307022, 3.428984], [2.134113, 2.153221, 5.525698], [3.555533, 4.674891, 5.821497], [0.582178, 0.914798, 7.707237], [2.037079, 2.894029, 23.31109], [0.571794, 1.296568, 21.417417], [3.507267, 4.13941, 21.061203], [2.047464, 2.522676, 19.193596], [2.055232, 5.368578, 18.826019], [3.523371, 3.749813, 16.96802], [2.061678, 1.310978, 16.60632], [2.064902, 4.978014, 14.757589], [0.610338, 2.537029, 14.38163], [2.067938, 0.909777, 12.521182], [2.079622, 3.76308, 12.171567], [0.622278, 2.149702, 10.298315], [3.547757, 4.980329, 9.956265], [2.109342, 3.3578, 8.07521], [6.429376, 5.363702, 23.618636], [6.435945, 1.620479, 25.522118], [4.967065, 4.128432, 25.836639], [3.502308, 2.783403, 28.024086], [6.434655, 5.670741, 27.853992], [4.875762, 4.102374, 30.005385], [3.473422, 1.607134, 30.565234], [6.468265, 4.346274, 0.538842], [4.963334, 1.95213, 1.29737], [3.519292, 0.514791, 3.340568], [6.444982, 3.780747, 3.057637], [4.929116, 2.150174, 5.541972], [6.489386, 4.549219, 5.777116], [3.591976, 0.913948, 7.782155], [4.976188, 2.887306, 23.286762], [3.501661, 1.300174, 21.411644], [6.444119, 4.134985, 21.049004], [4.975136, 2.523713, 19.195164], [4.985253, 5.371601, 18.824531], [6.460545, 3.749189, 16.981446], [4.999253, 1.31195, 16.605321], [4.998197, 4.974555, 14.755189], [3.537426, 2.535102, 14.374745], [5.021584, 0.917433, 12.535753], [5.030503, 3.76223, 12.16462], [3.557942, 2.149061, 10.329696], [6.496405, 4.98764, 9.960138], [5.020942, 3.414393, 8.073106], [0.569344, 5.355018, 23.63448], [0.561833, 1.64911, 25.508853], [-0.915884, 4.153976, 25.804519], [6.44666, 2.90711, 27.929822], [0.488276, 5.663694, 27.888976], [-0.80862, 4.051938, 30.150195], [6.347774, 1.656405, 30.231905], [0.393059, 4.643756, 1.23245], [8.013377, 1.510575, 1.443551], [6.355267, 0.895182, 3.538913], [0.531524, 3.319465, 3.429192], [7.995511, 2.132338, 5.523794], [0.665892, 4.638445, 5.900827], [6.508968, 0.945358, 7.679335], [7.898504, 2.900088, 23.272996], [6.438989, 1.293092, 21.40902], [0.582254, 4.13905, 21.056934], [7.917841, 2.523914, 19.196299], [-0.879946, 5.3714, 18.831102], [0.582917, 3.74994, 16.97299], [7.9357, 1.307844, 16.604549], [-0.867664, 4.977208, 14.747619], [6.476605, 2.537428, 14.395482], [7.942295, 0.919607, 12.534809], [-0.861178, 3.758371, 12.152915], [6.47935, 2.139111, 10.280643], [0.62605, 4.988194, 9.923454], [-0.847641, 3.385319, 8.06785]]}}, {"cell": "(10-11) twin boundary with one Br", "site": "in place of one Ti, 0.5 Å from site 4, with like sites only 2.94 Å apart, 9 neighbours at 2.58–2.90 Å and the next at 3.35", "energy_from_the_grain_eV": -0.731, "k_mesh": [4, 6, 1], "energy_eV": -210654.29143004504, "stress_GPa": [[2.2304, 0.2363, -0.0672], [0.2363, -0.2151, 0.6279], [-0.0672, 0.6279, -0.9725]], "total_site_moment_bohr_magnetons": 0.0, "start_made_by": "relaxation in the learned potential PET-MAD", "start_angstrom": {"symbols": ["Ti", "Ti", "Ti", "Ti", "Ti", "Ti", "Ti", "Ti", "Ti", "Ti", "Ti", "Ti", "Ti", "Ti", "Ti", "Ti", "Ti", "Ti", "Ti", "Ti", "Ti", "Ti", "Ti", "Ti", "Ti", "Ti", "Ti", "Ti", "Ti", "Ti", "Ti", "Ti", "Ti", "Ti", "Ti", "Ti", "Ti", "Ti", "Ti", "Ti", "Ti", "Ti", "Ti", "Ti", "Ti", "Ti", "Ti", "Ti", "Ti", "Ti", "Ti", "Ti", "Ti", "Ti", "Ti", "Ti", "Ti", "Br", "Ti", "Ti", "Ti", "Ti", "Ti", "Ti", "Ti", "Ti", "Ti", "Ti", "Ti", "Ti", "Ti", "Ti", "Ti", "Ti", "Ti", "Ti", "Ti", "Ti", "Ti", "Ti", "Ti", "Ti", "Ti", "Ti"], "cell": [[8.8053, 0.0, 0.0], [-1.46755, 5.287906, 0.0], [-0.073378, 0.969449, 31.313173]], "positions": [[3.525435, 5.511203, 23.785231], [3.335054, 1.626792, 25.735396], [2.015929, 4.222769, 25.861874], [0.589029, 2.495837, 27.620843], [3.501569, 5.836399, 27.826227], [2.086786, 4.147441, 30.142773], [0.543639, 1.720328, 30.350174], [3.517027, 4.465406, 1.061066], [2.075491, 1.900612, 1.299376], [0.60865, 0.453051, 3.451409], [3.532109, 3.245381, 3.422266], [2.07163, 2.010027, 5.504835], [3.544976, 4.512196, 5.843409], [0.603752, 0.829013, 7.708684], [2.113323, 3.053353, 23.173651], [0.577551, 1.372147, 21.335004], [3.555808, 4.263067, 21.117545], [2.078221, 2.612952, 19.201396], [2.06668, 5.451167, 18.813099], [3.533565, 3.793109, 16.963111], [2.066359, 1.352565, 16.591628], [2.065357, 4.984382, 14.745291], [0.600392, 2.543293, 14.366367], [2.065586, 0.886557, 12.524183], [2.067759, 3.733582, 12.145993], [0.598858, 2.084932, 10.293334], [3.536625, 4.924027, 9.926217], [2.066106, 3.294992, 8.063616], [6.392127, 5.468236, 23.581258], [6.687107, 1.673462, 25.717197], [5.025252, 4.129061, 25.88728], [3.400336, 3.013685, 28.015171], [6.263776, 5.68292, 28.139029], [4.892371, 4.153161, 30.113645], [3.461256, 1.61803, 30.37906], [6.502256, 4.44851, 0.969405], [4.985262, 1.942957, 1.312844], [3.540388, 0.452004, 3.450109], [6.472949, 3.258688, 3.391563], [5.015293, 2.003285, 5.501012], [6.46516, 4.518275, 5.820202], [3.536425, 0.831317, 7.712338], [4.969135, 3.011048, 23.290033], [3.530405, 1.403554, 21.403797], [6.464503, 4.236849, 21.057139], [4.992805, 2.606258, 19.196536], [4.992573, 5.44844, 18.825748], [6.457401, 3.792456, 16.960928], [5.002235, 1.350658, 16.5973], [4.995439, 4.983687, 14.737911], [3.53374, 2.542374, 14.366578], [4.999879, 0.887086, 12.519495], [5.001524, 3.733557, 12.143213], [3.535977, 2.084774, 10.294701], [6.474065, 4.924005, 9.931579], [5.008505, 3.294631, 8.06125], [0.64157, 5.464666, 23.545998], [0.62055, 1.89853, 25.050828], [-0.965565, 4.718027, 26.028997], [6.529376, 2.962549, 27.994579], [0.724101, 5.379822, 28.081269], [-0.944551, 4.159607, 30.090837], [6.3641, 1.657396, 30.461481], [0.589104, 4.437679, 0.972186], [7.955809, 1.920779, 1.291949], [6.475624, 0.456778, 3.417601], [0.605399, 3.251642, 3.3804], [7.937433, 2.013955, 5.493613], [0.605992, 4.513696, 5.81799], [6.478271, 0.829838, 7.718755], [7.883842, 3.147405, 23.313934], [6.485169, 1.428564, 21.422134], [0.572628, 4.218028, 21.028814], [7.927787, 2.591148, 19.153505], [-0.874111, 5.444455, 18.780686], [0.601487, 3.790212, 16.967666], [7.924779, 1.348658, 16.572986], [-0.867881, 4.981445, 14.748876], [6.463364, 2.542948, 14.362885], [7.937731, 0.886936, 12.526613], [-0.867257, 3.733366, 12.14837], [6.471957, 2.084896, 10.297324], [0.600825, 4.925274, 9.930234], [-0.864464, 3.295975, 8.057125]]}, "relaxed_by_dft_angstrom": {"symbols": ["Ti", "Ti", "Ti", "Ti", "Ti", "Ti", "Ti", "Ti", "Ti", "Ti", "Ti", "Ti", "Ti", "Ti", "Ti", "Ti", "Ti", "Ti", "Ti", "Ti", "Ti", "Ti", "Ti", "Ti", "Ti", "Ti", "Ti", "Ti", "Ti", "Ti", "Ti", "Ti", "Ti", "Ti", "Ti", "Ti", "Ti", "Ti", "Ti", "Ti", "Ti", "Ti", "Ti", "Ti", "Ti", "Ti", "Ti", "Ti", "Ti", "Ti", "Ti", "Ti", "Ti", "Ti", "Ti", "Ti", "Ti", "Br", "Ti", "Ti", "Ti", "Ti", "Ti", "Ti", "Ti", "Ti", "Ti", "Ti", "Ti", "Ti", "Ti", "Ti", "Ti", "Ti", "Ti", "Ti", "Ti", "Ti", "Ti", "Ti", "Ti", "Ti", "Ti", "Ti"], "cell": [[8.8053, 0.0, 0.0], [-1.46755, 5.287906, 0.0], [-0.073378, 0.969449, 31.313173]], "positions": [[3.51496, 5.557447, 23.818327], [3.325108, 1.599785, 25.797427], [2.08933, 4.24168, 25.868166], [0.617098, 2.428911, 27.637753], [3.525405, 5.752993, 27.879861], [2.125818, 4.156579, 30.165793], [0.526423, 1.78467, 30.349119], [3.515338, 4.49538, 1.065877], [2.091811, 1.908014, 1.314768], [0.599833, 0.476687, 3.454674], [3.530409, 3.257769, 3.41626], [2.069199, 2.023173, 5.500179], [3.541991, 4.530521, 5.836707], [0.601502, 0.839058, 7.705795], [2.109753, 3.065414, 23.219047], [0.569171, 1.39588, 21.340917], [3.51827, 4.288552, 21.118569], [2.07668, 2.601734, 19.176373], [2.076222, 5.448174, 18.804662], [3.5282, 3.78631, 16.947749], [2.058055, 1.347447, 16.581165], [2.069267, 4.98797, 14.741427], [0.605604, 2.54583, 14.3645], [2.065173, 0.892022, 12.519398], [2.066153, 3.738462, 12.143271], [0.600406, 2.092116, 10.288673], [3.534853, 4.932054, 9.921403], [2.065335, 3.306197, 8.057426], [6.36086, 5.439915, 23.548566], [6.673727, 1.583719, 25.786786], [5.069804, 4.058923, 25.840813], [3.42855, 2.970873, 28.016727], [6.291408, 5.636428, 28.169031], [4.903257, 4.15484, 30.115592], [3.462538, 1.592191, 30.346507], [6.516271, 4.475451, 0.990396], [4.975146, 1.973415, 1.306154], [3.544789, 0.468799, 3.452934], [6.47243, 3.274018, 3.395556], [5.008719, 2.022121, 5.503171], [6.466321, 4.53268, 5.821365], [3.531444, 0.840185, 7.709668], [4.94298, 3.02724, 23.235062], [3.485446, 1.405063, 21.38032], [6.494916, 4.233305, 21.031068], [4.981482, 2.603451, 19.2099], [4.982807, 5.435443, 18.807558], [6.464052, 3.791846, 16.958056], [5.005304, 1.350163, 16.598871], [4.99269, 4.986818, 14.736015], [3.537636, 2.543699, 14.355696], [5.002292, 0.891048, 12.511736], [5.004528, 3.740278, 12.140971], [3.536406, 2.093343, 10.292524], [6.470742, 4.932897, 9.929429], [5.006855, 3.304879, 8.058637], [0.624612, 5.451012, 23.494231], [0.598911, 1.869384, 25.120289], [-0.953834, 4.695081, 26.037955], [6.544601, 2.939403, 28.020037], [0.727353, 5.306746, 28.091076], [-0.951647, 4.228041, 30.115752], [6.378266, 1.655849, 30.451266], [0.597908, 4.43661, 0.962282], [7.935822, 1.946255, 1.286945], [6.468053, 0.473403, 3.422386], [0.600426, 3.274793, 3.379709], [7.933588, 2.027299, 5.494894], [0.602187, 4.527286, 5.815528], [6.475073, 0.84085, 7.716417], [7.836314, 3.103393, 23.352242], [6.499381, 1.391777, 21.390113], [0.56065, 4.233638, 20.981083], [7.922971, 2.582316, 19.131438], [-0.877573, 5.444945, 18.794883], [0.594163, 3.791759, 16.966442], [7.934101, 1.347127, 16.559951], [-0.86776, 4.980938, 14.735408], [6.459603, 2.54544, 14.359869], [7.939483, 0.893914, 12.524626], [-0.866673, 3.738531, 12.139925], [6.471082, 2.092312, 10.294069], [0.60205, 4.933494, 9.928079], [-0.865397, 3.308363, 8.056662]]}}, {"cell": "(10-11) twin boundary with one Br", "site": "in place of one Ti, 0.2 Å from site 2, with like sites only 2.94 Å apart, 11 neighbours at 2.73–3.08 Å and the next at 3.94", "energy_from_the_grain_eV": -0.577, "k_mesh": [4, 6, 1], "energy_eV": -210654.1418385004, "stress_GPa": [[1.5038, 0.0169, -0.1163], [0.0169, -0.4459, 0.2504], [-0.1163, 0.2504, -0.1613]], "total_site_moment_bohr_magnetons": 0.0, "start_made_by": "relaxation in the learned potential PET-MAD", "start_angstrom": {"symbols": ["Ti", "Ti", "Ti", "Ti", "Ti", "Ti", "Ti", "Ti", "Ti", "Ti", "Ti", "Ti", "Ti", "Ti", "Ti", "Ti", "Ti", "Ti", "Ti", "Ti", "Ti", "Ti", "Ti", "Ti", "Ti", "Ti", "Ti", "Ti", "Ti", "Ti", "Ti", "Ti", "Ti", "Ti", "Ti", "Ti", "Ti", "Ti", "Ti", "Ti", "Ti", "Ti", "Ti", "Ti", "Ti", "Ti", "Ti", "Ti", "Ti", "Ti", "Ti", "Ti", "Ti", "Ti", "Ti", "Ti", "Ti", "Ti", "Ti", "Ti", "Ti", "Ti", "Ti", "Ti", "Ti", "Ti", "Br", "Ti", "Ti", "Ti", "Ti", "Ti", "Ti", "Ti", "Ti", "Ti", "Ti", "Ti", "Ti", "Ti", "Ti", "Ti", "Ti", "Ti"], "cell": [[8.8053, 0.0, 0.0], [-1.46755, 5.287906, 0.0], [-0.073378, 0.969449, 31.313173]], "positions": [[3.497505, 5.424521, 23.638067], [3.507305, 1.71109, 25.550793], [2.033829, 4.219061, 25.861236], [0.55535, 2.957992, 27.989122], [3.490424, 5.749425, 27.970505], [2.009291, 4.251373, 30.11547], [0.567309, 1.73739, 30.40318], [3.590836, 4.532362, 0.924898], [2.130007, 1.913747, 1.311544], [0.568952, 0.429047, 3.421854], [3.55099, 3.265561, 3.381783], [2.125187, 1.98694, 5.455112], [3.578229, 4.558436, 5.89105], [0.623859, 0.873468, 7.673396], [2.033162, 2.955159, 23.305739], [0.569906, 1.348273, 21.418528], [3.508891, 4.185612, 21.061524], [2.042843, 2.55683, 19.196784], [2.048637, 5.400894, 18.827286], [3.516873, 3.76309, 16.970222], [2.057237, 1.320734, 16.599964], [2.057624, 4.969933, 14.744204], [0.59782, 2.527576, 14.376607], [2.062616, 0.889173, 12.516704], [2.069985, 3.735605, 12.145672], [0.605779, 2.101003, 10.272493], [3.541799, 4.937579, 9.91856], [2.071645, 3.325724, 8.023137], [6.436495, 5.423503, 23.642157], [6.429523, 1.715043, 25.536658], [4.958814, 4.228712, 25.867061], [3.482402, 2.956863, 27.968052], [6.440444, 5.751409, 27.950799], [4.968975, 4.239574, 30.068361], [3.459869, 1.724162, 30.381836], [6.466429, 4.53179, 0.972795], [5.028505, 1.97415, 1.290574], [3.62014, 0.457383, 3.430175], [6.494095, 3.236044, 3.382603], [5.024845, 2.034016, 5.483803], [6.463471, 4.560751, 5.84657], [3.531109, 0.86329, 7.696971], [4.96863, 2.956178, 23.307694], [3.503584, 1.349277, 21.41979], [6.442637, 4.186243, 21.062064], [4.977986, 2.55626, 19.195987], [4.983631, 5.400958, 18.826575], [6.452857, 3.762005, 16.970379], [4.991175, 1.32116, 16.597798], [4.993294, 4.968745, 14.743961], [3.532158, 2.528731, 14.370432], [5.000442, 0.887668, 12.518202], [5.006245, 3.736508, 12.141273], [3.536096, 2.098166, 10.289801], [6.489706, 4.939356, 9.924467], [5.023338, 3.314307, 8.069053], [0.563212, 5.426182, 23.647699], [0.560102, 1.711638, 25.559813], [-0.910298, 4.219849, 25.856254], [6.433828, 2.961489, 27.954959], [0.559162, 5.747619, 27.926912], [-0.901659, 4.268477, 30.105229], [6.447972, 1.734895, 30.345766], [0.634695, 4.513675, 1.015857], [7.913513, 1.959012, 1.281651], [6.480034, 0.38328, 3.432039], [0.641037, 3.173871, 3.417978], [7.917276, 2.024386, 5.483185], [0.623772, 4.557614, 5.817969], [6.502204, 0.868626, 7.721425], [7.909027, 2.955183, 23.302911], [6.438359, 1.349745, 21.420325], [0.574295, 4.185825, 21.064827], [7.912778, 2.556068, 19.198365], [-0.886572, 5.400385, 18.826627], [0.582795, 3.762285, 16.972968], [7.926567, 1.320299, 16.599533], [-0.876971, 4.969235, 14.746467], [6.467337, 2.527428, 14.37013], [7.941418, 0.888159, 12.519558], [-0.858531, 3.732693, 12.150029], [6.48294, 2.099782, 10.295966], [0.607942, 4.939377, 9.923833], [-0.852516, 3.336934, 8.028364]]}, "relaxed_by_dft_angstrom": {"symbols": ["Ti", "Ti", "Ti", "Ti", "Ti", "Ti", "Ti", "Ti", "Ti", "Ti", "Ti", "Ti", "Ti", "Ti", "Ti", "Ti", "Ti", "Ti", "Ti", "Ti", "Ti", "Ti", "Ti", "Ti", "Ti", "Ti", "Ti", "Ti", "Ti", "Ti", "Ti", "Ti", "Ti", "Ti", "Ti", "Ti", "Ti", "Ti", "Ti", "Ti", "Ti", "Ti", "Ti", "Ti", "Ti", "Ti", "Ti", "Ti", "Ti", "Ti", "Ti", "Ti", "Ti", "Ti", "Ti", "Ti", "Ti", "Ti", "Ti", "Ti", "Ti", "Ti", "Ti", "Ti", "Ti", "Ti", "Br", "Ti", "Ti", "Ti", "Ti", "Ti", "Ti", "Ti", "Ti", "Ti", "Ti", "Ti", "Ti", "Ti", "Ti", "Ti", "Ti", "Ti"], "cell": [[8.8053, 0.0, 0.0], [-1.46755, 5.287906, 0.0], [-0.073378, 0.969449, 31.313173]], "positions": [[3.501952, 5.418259, 23.644833], [3.506315, 1.709599, 25.551877], [2.035788, 4.217612, 25.865175], [0.562827, 2.957047, 28.001072], [3.489717, 5.746515, 27.963173], [2.018541, 4.24715, 30.142349], [0.567088, 1.722511, 30.39534], [3.596677, 4.512452, 0.933174], [2.124982, 1.85787, 1.295879], [0.517483, 0.403329, 3.414058], [3.527857, 3.264334, 3.377877], [2.12678, 1.952218, 5.456975], [3.575903, 4.555275, 5.875396], [0.623607, 0.885016, 7.673786], [2.036662, 2.94826, 23.309849], [0.573635, 1.340498, 21.42069], [3.513124, 4.178202, 21.06504], [2.046194, 2.551208, 19.198609], [2.05083, 5.394838, 18.831229], [3.519537, 3.761385, 16.969835], [2.057621, 1.319631, 16.60077], [2.057829, 4.9734, 14.742776], [0.596074, 2.529838, 14.378138], [2.060213, 0.902872, 12.511682], [2.063878, 3.74682, 12.144721], [0.605854, 2.113413, 10.265719], [3.543479, 4.951568, 9.911366], [2.076178, 3.343875, 8.006424], [6.442309, 5.418049, 23.649414], [6.434603, 1.711866, 25.545663], [4.965133, 4.222615, 25.874247], [3.488861, 2.95771, 27.976916], [6.440255, 5.7523, 27.958794], [4.974071, 4.239302, 30.084175], [3.465393, 1.70808, 30.354662], [6.463134, 4.541993, 0.995894], [5.022501, 1.960886, 1.277732], [3.622862, 0.507213, 3.435505], [6.440083, 3.222887, 3.375684], [5.021097, 2.044321, 5.479865], [6.462623, 4.584848, 5.817146], [3.529376, 0.868586, 7.707306], [4.973747, 2.950763, 23.314291], [3.50885, 1.342157, 21.424355], [6.446583, 4.178112, 21.067037], [4.98158, 2.550559, 19.197838], [4.987054, 5.394835, 18.830349], [6.454843, 3.760187, 16.969253], [4.991714, 1.318916, 16.600854], [4.992593, 4.973802, 14.741715], [3.532867, 2.531559, 14.370192], [5.0005, 0.895341, 12.509428], [5.004373, 3.741623, 12.143202], [3.532, 2.113598, 10.282665], [6.479932, 4.955234, 9.920929], [5.025589, 3.325131, 8.051223], [0.566493, 5.420006, 23.650985], [0.566459, 1.711891, 25.564086], [-0.904664, 4.217711, 25.865835], [6.439431, 2.960486, 27.970555], [0.560156, 5.745821, 27.943639], [-0.907861, 4.271218, 30.126929], [6.436986, 1.719042, 30.334343], [0.65628, 4.509785, 1.024867], [7.894002, 1.955726, 1.275745], [6.4714, 0.400334, 3.437512], [0.711891, 3.168429, 3.404629], [7.901643, 2.048565, 5.474458], [0.635564, 4.562626, 5.809288], [6.496767, 0.870063, 7.72067], [7.913526, 2.948366, 23.310045], [6.442661, 1.342294, 21.4252], [0.578322, 4.177768, 21.067965], [7.916135, 2.550787, 19.198872], [-0.884409, 5.394309, 18.829286], [0.58469, 3.761513, 16.972209], [7.928077, 1.318378, 16.600407], [-0.875288, 4.97127, 14.742215], [6.464705, 2.531776, 14.369083], [7.938657, 0.8978, 12.515935], [-0.858308, 3.742309, 12.143682], [6.478239, 2.118905, 10.284281], [0.607542, 4.946101, 9.92135], [-0.865743, 3.363113, 8.019749]]}}, {"cell": "clean Σ7(0001) twist boundary", "k_mesh": [5, 5, 1], "energy_eV": -210364.32520815844, "stress_GPa": [[0.4088, 0.0046, 0.0438], [0.0046, 0.4026, -0.0083], [0.0438, -0.0083, -0.0734]], "total_site_moment_bohr_magnetons": 0.0, "start_made_by": "relaxation in the learned potential PET-MAD", "start_angstrom": {"symbols": ["Ti", "Ti", "Ti", "Ti", "Ti", "Ti", "Ti", "Ti", "Ti", "Ti", "Ti", "Ti", "Ti", "Ti", "Ti", "Ti", "Ti", "Ti", "Ti", "Ti", "Ti", "Ti", "Ti", "Ti", "Ti", "Ti", "Ti", "Ti", "Ti", "Ti", "Ti", "Ti", "Ti", "Ti", "Ti", "Ti", "Ti", "Ti", "Ti", "Ti", "Ti", "Ti", "Ti", "Ti", "Ti", "Ti", "Ti", "Ti", "Ti", "Ti", "Ti", "Ti", "Ti", "Ti", "Ti", "Ti", "Ti", "Ti", "Ti", "Ti", "Ti", "Ti", "Ti", "Ti", "Ti", "Ti", "Ti", "Ti", "Ti", "Ti", "Ti", "Ti", "Ti", "Ti", "Ti", "Ti", "Ti", "Ti", "Ti", "Ti", "Ti", "Ti", "Ti", "Ti"], "cell": [[7.33775, 2.541871, 0.0], [1.46755, 7.625613, 0.0], [-0.807153, 4.109358, 27.962689]], "positions": [[0.026623, 4.550749, 22.176398], [5.825414, 6.242931, 24.492771], [1.443164, 7.153359, 22.154396], [-0.039264, 6.23098, 24.472934], [2.839313, 9.519885, 22.172895], [1.373653, 8.772107, 24.494245], [2.772875, 4.527202, 22.146873], [2.87773, 11.276286, 24.491378], [4.385766, 6.988224, 22.151148], [2.867953, 6.221687, 24.470263], [5.801226, 9.612466, 22.259482], [4.328165, 8.735731, 24.47146], [7.204472, 12.22364, 22.175711], [5.783534, 11.327519, 24.471704], [-0.05712, 4.52746, 26.816563], [8.087363, 9.731562, 1.180415], [1.414667, 7.071048, 26.822029], [0.752149, 2.10999, 1.174958], [2.874695, 9.606024, 26.821847], [2.220345, 4.650887, 1.187647], [4.339095, 12.153985, 26.8162], [3.68633, 7.198532, 1.180938], [4.343913, 7.060491, 26.81604], [3.691148, 2.105037, 1.180778], [5.809898, 9.608135, 26.809331], [5.155548, 4.652999, 1.175131], [7.278094, 12.149033, 26.82202], [6.615577, 7.187975, 1.174949], [2.20483, 8.016091, 3.504207], [8.003621, 9.708273, 5.82058], [2.246709, 2.931503, 3.525274], [0.825771, 2.035382, 5.821267], [3.702078, 5.523291, 3.525518], [2.229017, 4.646557, 5.737496], [5.16229, 8.037336, 3.526715], [3.644477, 7.270799, 5.84583], [5.152513, 2.982736, 3.5056], [5.257368, 9.73182, 5.850105], [6.65659, 5.486916, 3.502733], [5.19093, 4.739137, 5.824083], [8.069507, 8.028043, 3.524044], [6.587079, 7.105664, 5.842582], [1.187914, 5.883676, 19.805427], [6.852117, 8.249996, 17.506863], [4.00826, 4.930708, 19.802612], [2.271343, 4.645324, 17.484077], [0.864103, 8.848567, 19.831449], [6.462654, 11.196822, 17.506618], [3.422934, 7.851151, 19.801925], [1.804136, 7.528878, 17.486944], [6.150036, 6.64869, 19.827175], [4.536603, 6.490963, 17.485551], [3.073543, 10.793614, 19.823926], [-0.062819, 2.831692, 17.508059], [5.809677, 9.610839, 19.71884], [4.107738, 9.386911, 17.505388], [1.18703, 5.976793, 15.156475], [6.843214, 8.282229, 12.840503], [3.912207, 4.888755, 15.156302], [2.230226, 4.648986, 12.827987], [8.110665, 11.428146, 15.162122], [6.428339, 11.178031, 12.840684], [3.492051, 7.798444, 15.161759], [1.814521, 7.558761, 12.834696], [6.215722, 6.700261, 15.162282], [4.538192, 6.460579, 12.835219], [1.601905, 3.080992, 15.156294], [-0.080422, 2.830876, 12.834856], [5.800017, 9.610037, 15.168991], [4.118037, 9.370268, 12.840676], [1.178126, 6.009026, 10.490115], [6.842329, 8.375347, 8.191551], [3.922505, 4.872112, 10.49159], [2.220566, 4.648183, 8.278138], [8.093062, 11.42733, 10.488919], [4.9567, 3.465408, 8.173052], [3.493641, 7.768059, 10.511427], [1.880207, 7.610332, 8.169803], [6.226108, 6.730145, 10.510034], [4.607309, 6.407872, 8.195053], [1.567589, 3.0622, 10.49036], [7.16614, 5.410455, 8.165529], [5.7589, 9.613698, 10.512901], [4.021983, 9.328314, 8.194366]]}, "relaxed_by_dft_angstrom": {"symbols": ["Ti", "Ti", "Ti", "Ti", "Ti", "Ti", "Ti", "Ti", "Ti", "Ti", "Ti", "Ti", "Ti", "Ti", "Ti", "Ti", "Ti", "Ti", "Ti", "Ti", "Ti", "Ti", "Ti", "Ti", "Ti", "Ti", "Ti", "Ti", "Ti", "Ti", "Ti", "Ti", "Ti", "Ti", "Ti", "Ti", "Ti", "Ti", "Ti", "Ti", "Ti", "Ti", "Ti", "Ti", "Ti", "Ti", "Ti", "Ti", "Ti", "Ti", "Ti", "Ti", "Ti", "Ti", "Ti", "Ti", "Ti", "Ti", "Ti", "Ti", "Ti", "Ti", "Ti", "Ti", "Ti", "Ti", "Ti", "Ti", "Ti", "Ti", "Ti", "Ti", "Ti", "Ti", "Ti", "Ti", "Ti", "Ti", "Ti", "Ti", "Ti", "Ti", "Ti", "Ti"], "cell": [[7.33775, 2.541871, 0.0], [1.46755, 7.625613, 0.0], [-0.807153, 4.109358, 27.962689]], "positions": [[0.007538, 4.531087, 22.194856], [5.830472, 6.239214, 24.503041], [1.451933, 7.139139, 22.212168], [-0.025719, 6.205534, 24.46635], [2.840224, 9.545436, 22.193443], [1.378052, 8.770845, 24.504069], [2.784829, 4.533236, 22.210653], [2.882158, 11.272352, 24.502992], [4.376082, 6.989799, 22.211891], [2.869798, 6.218972, 24.490351], [5.806058, 9.609981, 22.290383], [4.308313, 8.737464, 24.465899], [7.233891, 12.211301, 22.194242], [5.804477, 11.345759, 24.466899], [-0.050602, 4.526741, 26.825124], [8.080845, 9.732282, 1.171854], [1.408092, 7.073894, 26.839852], [0.749481, 2.105907, 1.159146], [2.868053, 9.599207, 26.83786], [2.221505, 4.652288, 1.194995], [4.342495, 12.149384, 26.834923], [3.684075, 7.195319, 1.170644], [4.346168, 7.063703, 26.826334], [3.687748, 2.109639, 1.162055], [5.808738, 9.606734, 26.801983], [5.16219, 4.659815, 1.159118], [7.280762, 12.153115, 26.837832], [6.622151, 7.185128, 1.157126], [2.199771, 8.019809, 3.493937], [8.022705, 9.727936, 5.802122], [2.225766, 2.913264, 3.530079], [0.796352, 2.047722, 5.802736], [3.72193, 5.521559, 3.531079], [2.224185, 4.649041, 5.706595], [5.160445, 8.040051, 3.506627], [3.654161, 7.269223, 5.785087], [5.148085, 2.986671, 3.493986], [5.245414, 9.725786, 5.786325], [6.652191, 5.488178, 3.492909], [5.190019, 4.713587, 5.803535], [8.055962, 8.053489, 3.530628], [6.578311, 7.119883, 5.78481], [1.196551, 5.907739, 19.784879], [6.871194, 8.244237, 17.512423], [3.976363, 4.930169, 19.78408], [2.26679, 4.645786, 17.474254], [0.855242, 8.858607, 19.767669], [6.449977, 11.221532, 17.511423], [3.433357, 7.825809, 19.783466], [1.798564, 7.526868, 17.47533], [6.159613, 6.646559, 19.766432], [4.530526, 6.489388, 17.475281], [3.060123, 10.783664, 19.766154], [-0.06554, 2.829856, 17.487971], [5.804268, 9.610326, 19.68794], [4.085717, 9.368309, 17.511972], [1.190667, 5.967999, 15.140462], [6.839576, 8.291023, 12.856516], [3.911244, 4.893536, 15.140491], [2.229669, 4.650717, 12.820639], [8.1058, 11.425136, 15.143399], [6.421177, 11.177827, 12.858508], [3.485732, 7.800195, 15.153199], [1.815423, 7.554941, 12.844989], [6.21482, 6.704081, 15.151989], [4.544511, 6.458828, 12.843779], [1.609066, 3.081195, 15.13847], [-0.075557, 2.833887, 12.853579], [5.800575, 9.608305, 15.176339], [4.118999, 9.365486, 12.856487], [1.159049, 6.014785, 10.484555], [6.833692, 8.351283, 8.212099], [3.944527, 4.890713, 10.485006], [2.225975, 4.648697, 8.309038], [8.095783, 11.429166, 10.509007], [4.970121, 3.475358, 8.230824], [3.499718, 7.769634, 10.521697], [1.87063, 7.612464, 8.230546], [6.23168, 6.732154, 10.521648], [4.596886, 6.433213, 8.213512], [1.580266, 3.03749, 10.485555], [7.175001, 5.400415, 8.229309], [5.763454, 9.613237, 10.522724], [4.05388, 9.328853, 8.212898]]}}, {"cell": "Σ7(0001) twist boundary with one Br", "site": "in place of one Ti, with the grains slid, 9 neighbours at 2.56–3.34 Å and the next at 3.75", "energy_from_the_grain_eV": -0.969, "k_mesh": [5, 5, 1], "energy_eV": -210652.7131723206, "stress_GPa": [[0.3636, 0.1269, -0.3029], [0.1269, -0.1227, -0.0027], [-0.3029, -0.0027, -0.4738]], "total_site_moment_bohr_magnetons": 0.0, "start_made_by": "relaxation in the learned potential PET-MAD", "start_angstrom": {"symbols": ["Ti", "Ti", "Ti", "Ti", "Ti", "Ti", "Ti", "Ti", "Ti", "Ti", "Ti", "Ti", "Ti", "Ti", "Ti", "Ti", "Ti", "Ti", "Ti", "Ti", "Ti", "Ti", "Ti", "Ti", "Ti", "Ti", "Ti", "Ti", "Ti", "Ti", "Ti", "Ti", "Ti", "Ti", "Ti", "Ti", "Ti", "Ti", "Ti", "Ti", "Ti", "Ti", "Ti", "Ti", "Ti", "Ti", "Ti", "Ti", "Ti", "Ti", "Br", "Ti", "Ti", "Ti", "Ti", "Ti", "Ti", "Ti", "Ti", "Ti", "Ti", "Ti", "Ti", "Ti", "Ti", "Ti", "Ti", "Ti", "Ti", "Ti", "Ti", "Ti", "Ti", "Ti", "Ti", "Ti", "Ti", "Ti", "Ti", "Ti", "Ti", "Ti", "Ti", "Ti"], "cell": [[7.33775, 2.541871, 0.0], [1.46755, 7.625613, 0.0], [-0.807153, 4.109358, 27.962689]], "positions": [[-0.508814, 4.356221, 21.937656], [5.499212, 6.108725, 24.483313], [0.980696, 6.980742, 22.270536], [-0.447726, 6.056113, 24.41283], [2.465894, 9.48308, 22.252406], [1.040559, 8.609957, 24.586873], [2.469586, 4.473822, 22.244057], [2.476287, 11.215526, 24.467353], [3.928982, 6.817363, 22.352092], [2.511093, 6.096143, 24.565852], [5.260238, 9.508368, 22.233665], [3.940576, 8.648735, 24.543011], [6.934737, 11.970227, 22.338002], [5.435328, 11.196773, 24.507742], [-0.357431, 4.42822, 26.804574], [7.840961, 9.649174, 1.182638], [1.094527, 6.948491, 26.864242], [0.50347, 2.017157, 1.169835], [2.558397, 9.508929, 26.855965], [1.97285, 4.558443, 1.209095], [4.0399, 12.022089, 26.86031], [3.433381, 7.113728, 1.171339], [4.041051, 6.966684, 26.85911], [3.449401, 2.024584, 1.183844], [5.525725, 9.504124, 26.824331], [4.921078, 4.581924, 1.177251], [6.964393, 12.056321, 26.872543], [6.381181, 7.101813, 1.184396], [2.019701, 7.958787, 3.485333], [7.944406, 9.697146, 5.824715], [2.041441, 2.82457, 3.550359], [0.644494, 1.975009, 5.822185], [3.518014, 5.431249, 3.522252], [2.060559, 4.566886, 5.716654], [4.987741, 7.960123, 3.521387], [3.534863, 7.156037, 5.738418], [4.973606, 2.917456, 3.509188], [5.132931, 9.663706, 5.765687], [6.473424, 5.43152, 3.522637], [5.026571, 4.696608, 5.776372], [7.873605, 7.990913, 3.543397], [6.465434, 7.084215, 5.854928], [1.691381, 6.087165, 19.812025], [7.266465, 8.495271, 17.335217], [4.142006, 4.919979, 19.892879], [2.672097, 4.790313, 17.420232], [1.015262, 8.906705, 19.860307], [6.7594, 11.318448, 17.496867], [3.732696, 8.04113, 19.925598], [2.191782, 7.670518, 17.541762], [6.956478, 6.963146, 19.341657], [4.905149, 6.614184, 17.560844], [3.428066, 10.732763, 19.800962], [0.287582, 2.87023, 17.386177], [6.213225, 9.666687, 19.735298], [4.457583, 9.503781, 17.493568], [1.526941, 6.092483, 15.105172], [7.105259, 8.385703, 12.844417], [4.26396, 5.038224, 15.160009], [2.505468, 4.732344, 12.81481], [8.419253, 11.479916, 15.150713], [6.682757, 11.284903, 12.839921], [3.803259, 7.901772, 15.203162], [2.080802, 7.651773, 12.84549], [6.517081, 6.815895, 15.188271], [4.79088, 6.570092, 12.850755], [1.914456, 3.196696, 15.125596], [0.170083, 2.933943, 12.854078], [6.077223, 9.747447, 15.120133], [4.360185, 9.448684, 12.843713], [1.370162, 6.079211, 10.494675], [6.999832, 8.374779, 8.249986], [4.16424, 4.972476, 10.478168], [2.420678, 4.728298, 8.303277], [8.298287, 11.499953, 10.507607], [5.142406, 3.506622, 8.203931], [3.686961, 7.850831, 10.513204], [1.977177, 7.653732, 8.203482], [6.411959, 6.81165, 10.547991], [4.727105, 6.53458, 8.186818], [1.78322, 3.133727, 10.492284], [7.34592, 5.487835, 8.293432], [5.961712, 9.69716, 10.509407], [4.184173, 9.395927, 8.252719]]}, "relaxed_by_dft_angstrom": {"symbols": ["Ti", "Ti", "Ti", "Ti", "Ti", "Ti", "Ti", "Ti", "Ti", "Ti", "Ti", "Ti", "Ti", "Ti", "Ti", "Ti", "Ti", "Ti", "Ti", "Ti", "Ti", "Ti", "Ti", "Ti", "Ti", "Ti", "Ti", "Ti", "Ti", "Ti", "Ti", "Ti", "Ti", "Ti", "Ti", "Ti", "Ti", "Ti", "Ti", "Ti", "Ti", "Ti", "Ti", "Ti", "Ti", "Ti", "Ti", "Ti", "Ti", "Ti", "Br", "Ti", "Ti", "Ti", "Ti", "Ti", "Ti", "Ti", "Ti", "Ti", "Ti", "Ti", "Ti", "Ti", "Ti", "Ti", "Ti", "Ti", "Ti", "Ti", "Ti", "Ti", "Ti", "Ti", "Ti", "Ti", "Ti", "Ti", "Ti", "Ti", "Ti", "Ti", "Ti", "Ti"], "cell": [[7.33775, 2.541871, 0.0], [1.46755, 7.625613, 0.0], [-0.807153, 4.109358, 27.962689]], "positions": [[-0.403224, 4.360172, 21.864375], [5.479664, 6.098694, 24.424878], [1.041811, 6.994939, 22.26304], [-0.432347, 6.031289, 24.423446], [2.585751, 9.452837, 22.237167], [1.030335, 8.621007, 24.583039], [2.5491, 4.506279, 22.319656], [2.458455, 11.19527, 24.44469], [3.99813, 6.836011, 22.231122], [2.521241, 6.118197, 24.595847], [5.330877, 9.463028, 22.240334], [3.959893, 8.617344, 24.581473], [6.953219, 11.912844, 22.256179], [5.440521, 11.155007, 24.540387], [-0.451276, 4.388072, 26.777807], [7.686703, 9.605741, 1.174023], [1.008621, 6.921557, 26.855377], [0.344657, 1.958811, 1.163041], [2.48826, 9.481912, 26.839041], [1.796939, 4.513412, 1.185315], [3.938678, 11.993615, 26.861327], [3.273533, 7.052525, 1.165573], [3.964007, 6.927121, 26.860126], [3.286004, 1.976307, 1.202402], [5.453494, 9.469731, 26.847349], [4.746431, 4.522606, 1.185883], [6.876492, 12.041933, 26.84748], [6.217326, 7.058792, 1.183664], [1.810038, 7.889553, 3.482764], [7.675554, 9.637824, 5.839166], [1.769306, 2.828543, 3.539257], [0.277036, 1.909219, 5.744857], [3.247145, 5.339527, 3.51073], [1.713021, 4.504162, 5.788838], [4.737429, 7.87987, 3.526571], [3.286095, 7.024543, 5.772201], [4.762144, 2.845396, 3.538324], [4.736848, 9.602121, 5.719499], [6.186083, 5.369248, 3.518421], [4.675874, 4.600186, 5.801014], [7.656709, 7.928071, 3.517617], [6.23363, 7.04055, 5.811415], [2.060066, 6.210221, 19.994444], [7.10996, 8.537546, 17.299969], [4.397622, 4.975949, 19.875793], [2.580418, 4.755714, 17.483413], [1.254238, 8.990783, 19.888406], [6.745939, 11.337, 17.451799], [4.009964, 8.185597, 19.928144], [2.139048, 7.688495, 17.526108], [7.516164, 7.012136, 19.318842], [4.779902, 6.576659, 17.451647], [3.807831, 10.744057, 19.991965], [0.232262, 2.827772, 17.332846], [6.531425, 9.753005, 19.869282], [4.494039, 9.540605, 17.485236], [1.563192, 6.105838, 15.192727], [7.202789, 8.399778, 12.853659], [4.245467, 5.027221, 15.159782], [2.578485, 4.764435, 12.840403], [8.411247, 11.474034, 15.128294], [6.770507, 11.323033, 12.811614], [3.818006, 7.95561, 15.200534], [2.160623, 7.661803, 12.837665], [6.514331, 6.813627, 15.202212], [4.871402, 6.613737, 12.841111], [1.930737, 3.208018, 15.167792], [0.256515, 2.963186, 12.833049], [6.080457, 9.788084, 15.087057], [4.426234, 9.492874, 12.81937], [1.531622, 6.121514, 10.509883], [7.214024, 8.36857, 8.26038], [4.276594, 5.009481, 10.519236], [2.655582, 4.840406, 8.271332], [8.483803, 11.566908, 10.500004], [5.367965, 3.627302, 8.246256], [3.825243, 7.889436, 10.483539], [2.107914, 7.705706, 8.191878], [6.547826, 6.829305, 10.537678], [4.878303, 6.56333, 8.198474], [1.93359, 3.232281, 10.479858], [7.612881, 5.568842, 8.211307], [6.162373, 9.725157, 10.504391], [4.466141, 9.49575, 8.302891]]}}, {"cell": "Σ7(0001) twist boundary with one Br", "site": "in place of one Ti, with the grains slid, 9 neighbours at 2.57–3.26 Å and the next at 3.71", "energy_from_the_grain_eV": -0.967, "k_mesh": [5, 5, 1], "energy_eV": -210652.71146082928, "stress_GPa": [[-0.1314, 0.0479, -0.0628], [0.0479, 0.3965, -0.3918], [-0.0628, -0.3918, -0.4299]], "total_site_moment_bohr_magnetons": 0.0, "start_made_by": "relaxation in the learned potential PET-MAD", "start_angstrom": {"symbols": ["Ti", "Ti", "Ti", "Ti", "Ti", "Ti", "Ti", "Ti", "Ti", "Ti", "Ti", "Ti", "Ti", "Ti", "Ti", "Ti", "Ti", "Ti", "Ti", "Ti", "Ti", "Ti", "Ti", "Ti", "Ti", "Ti", "Ti", "Ti", "Ti", "Ti", "Ti", "Br", "Ti", "Ti", "Ti", "Ti", "Ti", "Ti", "Ti", "Ti", "Ti", "Ti", "Ti", "Ti", "Ti", "Ti", "Ti", "Ti", "Ti", "Ti", "Ti", "Ti", "Ti", "Ti", "Ti", "Ti", "Ti", "Ti", "Ti", "Ti", "Ti", "Ti", "Ti", "Ti", "Ti", "Ti", "Ti", "Ti", "Ti", "Ti", "Ti", "Ti", "Ti", "Ti", "Ti", "Ti", "Ti", "Ti", "Ti", "Ti", "Ti", "Ti", "Ti", "Ti"], "cell": [[7.33775, 2.541871, 0.0], [1.46755, 7.625613, 0.0], [-0.807153, 4.109358, 27.962689]], "positions": [[-0.100318, 4.674184, 22.23022], [5.677477, 6.368718, 24.497757], [1.295273, 7.193033, 22.268836], [-0.209555, 6.344085, 24.485641], [2.694878, 9.653082, 22.183131], [1.228506, 8.904069, 24.517669], [2.694303, 4.61969, 22.157158], [2.733241, 11.410122, 24.486734], [4.259917, 7.066833, 22.23474], [2.714132, 6.334246, 24.487631], [5.651967, 9.722628, 22.288013], [4.134342, 8.862569, 24.453171], [7.160582, 12.274248, 22.181986], [5.651625, 11.475394, 24.46574], [-0.235091, 4.691337, 26.826573], [7.855821, 9.970739, 1.168337], [1.205765, 7.247424, 26.833005], [0.510266, 2.304876, 1.185636], [2.665082, 9.776839, 26.833389], [1.980941, 4.865236, 1.186648], [4.136852, 12.304196, 26.821133], [3.442978, 7.377787, 1.209726], [4.146915, 7.230899, 26.80864], [3.441415, 2.293898, 1.135398], [5.607118, 9.766323, 26.793892], [4.871836, 4.859237, 1.141477], [7.072638, 12.326575, 26.818375], [6.393099, 7.404928, 1.128216], [1.95168, 8.269694, 3.499307], [7.798056, 9.858287, 5.886075], [1.997736, 3.195848, 3.44635], [0.386347, 2.625114, 5.426288], [3.409874, 5.726816, 3.599915], [1.881534, 4.940395, 5.880262], [4.897754, 8.260537, 3.494226], [3.49514, 7.352281, 5.915982], [4.855461, 3.150389, 3.460156], [4.9083, 9.987027, 5.80807], [6.264743, 5.734418, 3.367907], [4.877902, 4.77415, 5.802918], [7.807053, 8.351788, 3.47514], [6.211987, 7.407663, 5.777235], [1.341186, 5.86208, 19.818181], [7.034849, 8.111532, 17.534147], [4.07375, 4.817446, 19.761688], [2.415929, 4.542211, 17.467123], [0.94078, 8.802663, 19.807947], [6.603412, 11.089388, 17.514359], [3.551912, 7.763626, 19.74629], [1.952986, 7.424676, 17.494796], [6.270327, 6.530119, 19.79924], [4.689449, 6.374033, 17.496526], [3.217698, 10.692257, 19.717238], [0.085359, 2.70928, 17.502312], [5.965021, 9.498579, 19.704924], [4.257875, 9.254595, 17.516893], [1.386813, 5.825713, 15.165084], [7.062318, 8.084364, 12.882056], [4.115127, 4.734243, 15.156496], [2.471722, 4.451309, 12.860971], [8.312754, 11.276772, 15.154006], [6.674081, 10.970427, 12.883461], [3.690002, 7.636842, 15.166404], [2.058932, 7.367772, 12.878031], [6.419985, 6.54626, 15.167551], [4.800943, 6.253934, 12.86411], [1.803771, 2.926234, 15.148069], [0.174288, 2.646878, 12.844097], [6.003933, 9.452159, 15.191541], [4.366626, 9.183411, 12.889972], [1.438222, 5.758721, 10.575719], [7.238386, 8.058523, 8.219677], [4.208177, 4.663243, 10.555056], [2.611269, 4.366441, 8.37625], [8.375064, 11.254393, 10.502279], [5.227336, 3.305869, 8.262504], [3.793402, 7.528877, 10.5942], [2.049434, 7.284162, 8.386534], [6.540168, 6.477836, 10.476938], [4.846558, 6.226798, 8.21554], [1.855072, 2.775725, 10.472248], [7.56524, 5.10051, 8.028029], [6.090428, 9.37144, 10.543705], [4.456679, 8.985641, 8.344059]]}, "relaxed_by_dft_angstrom": {"symbols": ["Ti", "Ti", "Ti", "Ti", "Ti", "Ti", "Ti", "Ti", "Ti", "Ti", "Ti", "Ti", "Ti", "Ti", "Ti", "Ti", "Ti", "Ti", "Ti", "Ti", "Ti", "Ti", "Ti", "Ti", "Ti", "Ti", "Ti", "Ti", "Ti", "Ti", "Ti", "Br", "Ti", "Ti", "Ti", "Ti", "Ti", "Ti", "Ti", "Ti", "Ti", "Ti", "Ti", "Ti", "Ti", "Ti", "Ti", "Ti", "Ti", "Ti", "Ti", "Ti", "Ti", "Ti", "Ti", "Ti", "Ti", "Ti", "Ti", "Ti", "Ti", "Ti", "Ti", "Ti", "Ti", "Ti", "Ti", "Ti", "Ti", "Ti", "Ti", "Ti", "Ti", "Ti", "Ti", "Ti", "Ti", "Ti", "Ti", "Ti", "Ti", "Ti", "Ti", "Ti"], "cell": [[7.33775, 2.541871, 0.0], [1.46755, 7.625613, 0.0], [-0.807153, 4.109358, 27.962689]], "positions": [[-0.390358, 4.865804, 22.21511], [5.46932, 6.445902, 24.461692], [0.99028, 7.27587, 22.211661], [-0.480822, 6.474243, 24.505324], [2.411793, 9.873694, 22.247299], [1.013172, 8.976693, 24.518375], [2.511993, 4.723996, 22.18714], [2.489511, 11.562794, 24.484459], [3.955164, 7.320456, 22.29581], [2.451705, 6.444855, 24.474358], [5.368728, 9.924477, 22.207803], [3.95019, 9.049665, 24.469251], [6.952593, 12.412043, 22.169063], [5.441145, 11.574884, 24.487474], [-0.431574, 4.759134, 26.823636], [7.697728, 9.966233, 1.163984], [1.008442, 7.304199, 26.829664], [0.343214, 2.289777, 1.217404], [2.457275, 9.84497, 26.827591], [1.811826, 4.909837, 1.218138], [3.954258, 12.351975, 26.815008], [3.311826, 7.404511, 1.2243], [3.965417, 7.295879, 26.770346], [3.343989, 2.293076, 1.107295], [5.418555, 9.844804, 26.817634], [4.675862, 4.834918, 1.14069], [6.875301, 12.383501, 26.81689], [6.229728, 7.40452, 1.199866], [1.812535, 8.166969, 3.470276], [7.623523, 10.049652, 5.877467], [1.94847, 3.133027, 3.323005], [0.37356, 3.207647, 5.347352], [3.285308, 5.697666, 3.556534], [1.809607, 5.344278, 6.022427], [4.782309, 8.297814, 3.503849], [3.490609, 7.570402, 5.950592], [4.773537, 3.156898, 3.460556], [4.698884, 10.278957, 5.882199], [6.08309, 5.662532, 3.357982], [4.682303, 4.952072, 5.902907], [7.665475, 8.280243, 3.503845], [6.059469, 7.725286, 6.004929], [1.534962, 5.669385, 19.79226], [7.227615, 7.939276, 17.489326], [4.256318, 4.518866, 19.736924], [2.612428, 4.35275, 17.472534], [1.144801, 8.627578, 19.805959], [6.842385, 10.866218, 17.499452], [3.890788, 7.475288, 19.694106], [2.179859, 7.236389, 17.519791], [6.599017, 6.299587, 19.770418], [4.947643, 6.125236, 17.511517], [3.519596, 10.413765, 19.807715], [0.350532, 2.506953, 17.494742], [6.287562, 9.259996, 19.758611], [4.53688, 9.096176, 17.523189], [1.576527, 5.697212, 15.166108], [7.225095, 7.987694, 12.871302], [4.303033, 4.587321, 15.158736], [2.632663, 4.356156, 12.86018], [8.513431, 11.140054, 15.155475], [6.864537, 10.898239, 12.870873], [3.900006, 7.503326, 15.188551], [2.223177, 7.29632, 12.878797], [6.62323, 6.392721, 15.151738], [4.945903, 6.195956, 12.869268], [1.992918, 2.784159, 15.15175], [0.326973, 2.559089, 12.797058], [6.19561, 9.315533, 15.162295], [4.514239, 9.121787, 12.870388], [1.627098, 5.751809, 10.619902], [7.376763, 8.094116, 8.343595], [4.321529, 4.631226, 10.599926], [2.719313, 4.417058, 8.293162], [8.519818, 11.213452, 10.443892], [5.267166, 3.346834, 8.253196], [3.898564, 7.527355, 10.600797], [2.140461, 7.316728, 8.243044], [6.658586, 6.413489, 10.464881], [4.936227, 6.308084, 8.254041], [1.957116, 2.812218, 10.443252], [7.656553, 5.157483, 7.877306], [6.194174, 9.368649, 10.553837], [4.536797, 9.026899, 8.263877]]}}, {"cell": "Σ7(0001) twist boundary with one Br", "site": "in place of one Ti, with the grains slid, 7 neighbours at 2.54–2.87 Å and the next at 3.23", "energy_from_the_grain_eV": -0.902, "k_mesh": [5, 5, 1], "energy_eV": -210652.64787497208, "stress_GPa": [[0.1112, 0.0443, 0.0068], [0.0443, 0.3361, -0.0341], [0.0068, -0.0341, -0.3315]], "total_site_moment_bohr_magnetons": 0.0, "start_made_by": "relaxation in the learned potential PET-MAD", "start_angstrom": {"symbols": ["Ti", "Ti", "Ti", "Ti", "Ti", "Ti", "Ti", "Ti", "Ti", "Ti", "Ti", "Ti", "Ti", "Ti", "Ti", "Ti", "Ti", "Ti", "Ti", "Ti", "Ti", "Ti", "Ti", "Ti", "Ti", "Ti", "Ti", "Ti", "Ti", "Ti", "Ti", "Ti", "Ti", "Ti", "Ti", "Ti", "Ti", "Ti", "Ti", "Ti", "Ti", "Ti", "Ti", "Ti", "Ti", "Ti", "Ti", "Ti", "Br", "Ti", "Ti", "Ti", "Ti", "Ti", "Ti", "Ti", "Ti", "Ti", "Ti", "Ti", "Ti", "Ti", "Ti", "Ti", "Ti", "Ti", "Ti", "Ti", "Ti", "Ti", "Ti", "Ti", "Ti", "Ti", "Ti", "Ti", "Ti", "Ti", "Ti", "Ti", "Ti", "Ti", "Ti", "Ti"], "cell": [[7.33775, 2.541871, 0.0], [1.46755, 7.625613, 0.0], [-0.807153, 4.109358, 27.962689]], "positions": [[-0.432289, 4.979529, 22.219596], [5.395746, 6.645353, 24.459657], [1.042632, 7.334512, 22.331548], [-0.427916, 6.586779, 24.540864], [2.36368, 10.05767, 22.206695], [1.016192, 9.153498, 24.561915], [2.56903, 4.883176, 22.366865], [2.474194, 11.684055, 24.527224], [3.933038, 7.456869, 21.971654], [2.542988, 6.616151, 24.487872], [5.409946, 10.065464, 22.244535], [3.906467, 9.131021, 24.416668], [6.962402, 12.525154, 22.253707], [5.447201, 11.684317, 24.567093], [-0.44092, 4.889725, 26.854289], [7.68677, 10.116335, 1.181341], [1.015326, 7.454527, 26.869418], [0.365617, 2.482123, 1.189284], [2.50503, 9.986264, 26.849378], [1.828608, 5.042916, 1.206518], [3.946653, 12.538379, 26.870624], [3.298684, 7.563467, 1.190322], [3.961313, 7.459315, 26.8066], [3.29518, 2.498752, 1.172435], [5.42122, 9.974034, 26.835141], [4.765967, 5.029246, 1.17013], [6.891998, 12.55244, 26.851888], [6.234852, 7.562845, 1.179608], [1.84726, 8.390765, 3.527043], [7.786523, 10.051624, 5.809974], [1.823495, 3.33858, 3.545368], [0.340472, 2.485962, 5.727452], [3.321195, 5.867719, 3.544258], [1.775274, 5.103829, 5.827833], [4.754879, 8.44303, 3.501449], [3.401146, 7.554192, 5.808032], [4.789201, 3.319603, 3.498763], [4.787085, 10.179439, 5.776512], [6.205686, 5.857329, 3.522482], [4.726072, 4.906074, 5.81843], [7.667607, 8.413142, 3.52186], [6.128019, 7.543645, 5.763656], [1.405143, 5.512698, 19.896587], [7.323321, 7.90105, 17.443311], [4.089316, 4.35669, 19.900266], [2.589834, 4.246372, 17.475519], [0.967668, 8.630338, 19.881294], [6.817733, 10.82225, 17.559432], [4.183633, 7.503129, 19.386457], [2.198176, 7.190895, 17.548367], [6.557531, 6.200068, 19.809382], [4.926012, 5.998974, 17.402423], [3.451404, 10.22801, 19.720687], [0.30128, 2.475734, 17.458634], [6.24967, 9.163825, 19.815083], [4.52961, 9.057735, 17.349617], [1.621439, 5.624076, 15.162967], [7.257088, 7.913167, 12.840885], [4.312693, 4.468251, 15.155354], [2.640827, 4.283329, 12.821908], [8.495377, 11.042624, 15.182378], [6.822086, 10.812467, 12.850097], [3.86514, 7.412167, 15.189419], [2.208351, 7.194103, 12.852499], [6.601979, 6.346089, 15.134466], [4.937124, 6.098092, 12.838137], [1.974024, 2.719044, 15.093563], [0.316205, 2.460667, 12.836604], [6.216453, 9.245439, 15.139256], [4.529998, 8.984855, 12.841301], [1.578891, 5.593472, 10.507509], [7.320496, 7.952199, 8.19381], [4.354388, 4.566117, 10.501059], [2.720943, 4.225231, 8.234226], [8.478238, 11.050672, 10.510829], [5.286206, 3.239897, 8.217528], [3.864568, 7.432495, 10.528576], [2.120211, 7.152928, 8.257613], [6.617121, 6.375391, 10.499563], [4.933884, 6.222763, 8.20574], [2.033638, 2.668721, 10.488165], [7.670473, 5.002997, 8.344022], [6.202108, 9.244805, 10.497232], [4.559073, 8.915894, 8.207193]]}, "relaxed_by_dft_angstrom": {"symbols": ["Ti", "Ti", "Ti", "Ti", "Ti", "Ti", "Ti", "Ti", "Ti", "Ti", "Ti", "Ti", "Ti", "Ti", "Ti", "Ti", "Ti", "Ti", "Ti", "Ti", "Ti", "Ti", "Ti", "Ti", "Ti", "Ti", "Ti", "Ti", "Ti", "Ti", "Ti", "Ti", "Ti", "Ti", "Ti", "Ti", "Ti", "Ti", "Ti", "Ti", "Ti", "Ti", "Ti", "Ti", "Ti", "Ti", "Ti", "Ti", "Br", "Ti", "Ti", "Ti", "Ti", "Ti", "Ti", "Ti", "Ti", "Ti", "Ti", "Ti", "Ti", "Ti", "Ti", "Ti", "Ti", "Ti", "Ti", "Ti", "Ti", "Ti", "Ti", "Ti", "Ti", "Ti", "Ti", "Ti", "Ti", "Ti", "Ti", "Ti", "Ti", "Ti", "Ti", "Ti"], "cell": [[7.33775, 2.541871, 0.0], [1.46755, 7.625613, 0.0], [-0.807153, 4.109358, 27.962689]], "positions": [[-0.42866, 5.01274, 22.266462], [5.373232, 6.628761, 24.443087], [0.998276, 7.348513, 22.260323], [-0.433744, 6.618658, 24.576115], [2.35703, 10.020236, 22.216919], [1.012997, 9.135209, 24.569821], [2.535521, 4.846463, 22.310185], [2.460908, 11.66689, 24.527573], [3.908902, 7.437537, 21.89407], [2.521874, 6.625743, 24.452996], [5.403384, 10.053494, 22.231224], [3.947478, 9.112037, 24.41848], [6.922519, 12.514523, 22.242401], [5.428996, 11.663264, 24.589603], [-0.464642, 4.885111, 26.857103], [7.68991, 10.107979, 1.171348], [1.016133, 7.442949, 26.865149], [0.363744, 2.483925, 1.209679], [2.517225, 9.980237, 26.843092], [1.822395, 5.038616, 1.183833], [3.938151, 12.548738, 26.84786], [3.295671, 7.570746, 1.178995], [3.952821, 7.449154, 26.784348], [3.30195, 2.497693, 1.171425], [5.416671, 9.972203, 26.856005], [4.762449, 5.017264, 1.167355], [6.892363, 12.546428, 26.834592], [6.218222, 7.568007, 1.183551], [1.830637, 8.377374, 3.538429], [7.736319, 10.054621, 5.804669], [1.859249, 3.358344, 3.539522], [0.360328, 2.487638, 5.714904], [3.293107, 5.875566, 3.519259], [1.78882, 5.105702, 5.795151], [4.754095, 8.447234, 3.508133], [3.375053, 7.558182, 5.795735], [4.787793, 3.321189, 3.497541], [4.789296, 10.170736, 5.813565], [6.195207, 5.890856, 3.537716], [4.712999, 4.955931, 5.779091], [7.674045, 8.394071, 3.50637], [6.156153, 7.560775, 5.809376], [1.392158, 5.485053, 19.916802], [7.300903, 7.896809, 17.421054], [4.113601, 4.338555, 19.910136], [2.58744, 4.264527, 17.448438], [0.976892, 8.664913, 19.96204], [6.834191, 10.778969, 17.539074], [4.24749, 7.518234, 19.376639], [2.200795, 7.180812, 17.531059], [6.577914, 6.195138, 19.903353], [4.971934, 5.969725, 17.376552], [3.482457, 10.252196, 19.78281], [0.325811, 2.491648, 17.471821], [6.308865, 9.180108, 19.877726], [4.526574, 9.140956, 17.309902], [1.620109, 5.649563, 15.171773], [7.263671, 7.899293, 12.832581], [4.310871, 4.441234, 15.17186], [2.646713, 4.286594, 12.829018], [8.512337, 11.061236, 15.223873], [6.840129, 10.811281, 12.848108], [3.861905, 7.403207, 15.206534], [2.20909, 7.204921, 12.849749], [6.624007, 6.336947, 15.139883], [4.926266, 6.10382, 12.840105], [1.946184, 2.747192, 15.093618], [0.305814, 2.45494, 12.806802], [6.240101, 9.244662, 15.149595], [4.534227, 8.991308, 12.848033], [1.602732, 5.589797, 10.523483], [7.313297, 7.973612, 8.238653], [4.336919, 4.547235, 10.519916], [2.699611, 4.245045, 8.22185], [8.483295, 11.023515, 10.486033], [5.279567, 3.215464, 8.22648], [3.868027, 7.433865, 10.527052], [2.163424, 7.150761, 8.217323], [6.596411, 6.371986, 10.483261], [4.936878, 6.168381, 8.211673], [2.043133, 2.700985, 10.491947], [7.668325, 5.008527, 8.311381], [6.194227, 9.244596, 10.5088], [4.543706, 8.925619, 8.235097]]}}], "run_times": ["r²SCAN lattice constants in the DFT code (2 atoms): 86 s on 16 vCPUs (Intel Xeon).", "r²SCAN equation of state in the DFT code (2 atoms): 23 s on 16 vCPUs (Intel Xeon).", "vibrations with the learned potential PET-MAD (96 atoms): 45 s on 16 vCPUs (AMD EPYC).", "search for sites, and vibrations, with the learned potential PET-MAD, 4 runs (84 to 112 atoms): 143 to 501 s each on 16 vCPUs (AMD EPYC).", "r²SCAN relaxation, 15 runs (84 to 113 atoms): 31 to 2,932 s each on 16 vCPUs (AMD EPYC, Intel Xeon).", "search for the boundary's structure with the learned potential PET-MAD, 3 runs (84 to 112 atoms): 113 to 236 s each on 16 vCPUs (AMD EPYC, Intel Xeon)."]}